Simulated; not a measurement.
{"series": "A free film of antipolar orthorhombic (Pbca) ZrO2 with (100) faces, 6 layers of cations thick, at its crystal's own lattice, with both faces ended alike", "what_changes": "the ending", "about": "These values are gathered from the members' own records, and the series may have further members that aren't given here. A pair of members is compared in the methods that have both. The methods disagree on it if two put it in opposite orders, each by more than any stated margin, and it's otherwise too close to tell if one is within that margin. Signs are counted likewise. A percentage is null where the mean size is within the margin. Agreement between methods doesn't show that they're right.", "quantities": [{"quantity": "the film's gap, in eV", "methods_and_checks": [{"for": ["bare"], "about": "Single points, in VASP unless another code is named, on r²SCAN+rVV10 structures that the learned potential PET-MAD searched, at 0 K with static nuclei. One-shot HSE06 is HSE06's energy and levels on r²SCAN+rVV10's orbitals, without self-consistency. The crystals' ionisation energies in HSE06, one-shot or self-consistent, against 9 from photoemission on oxides and GaN: 7% off on average (our mark is 10%), and 3 are too large in size; the changes between them are 71% off (mark 50%), and 24 of 27 go the right way. This missed our marks. A search with twice the effort, from another seed, found a lower form, by over 0.02 J/m², in 0 of 40 bare films that keep their phase. The largest gain was 0.00 J/m², or 0% of their mean surface energy. The records give the forms so found, but a film with no such start may have missed as much. One-shot gaps are wider than self-consistent ones by 10% in TiO2, 32% in CeO2, and within 5% of them in our other compounds that had both."}, {"for": ["1 × (H2O taken up) on each face", "2 × (H2O taken up) on each face", "3 × (H2O taken up) on each face", "4 × (H2O taken up) on each face", "1 × (HF taken up) on each face", "2 × (HF taken up) on each face", "1 × (HCl taken up) on each face", "2 × (HCl taken up) on each face", "1 × (NH3 taken up) on each face", "2 × (NH3 taken up) on each face", "1 × (O replaced by NH) on each face", "2 × (O replaced by NH) on each face"], "about": "Single points, in VASP unless another code is named, on r²SCAN+rVV10 structures that the learned potential PET-MAD searched, at 0 K with static nuclei. One-shot HSE06 is HSE06's energy and levels on r²SCAN+rVV10's orbitals, without self-consistency. The crystals' ionisation energies in HSE06, one-shot or self-consistent, against 9 from photoemission on oxides and GaN: 7% off on average (our mark is 10%), and 3 are too large in size; the changes between them are 71% off (mark 50%), and 24 of 27 go the right way. This missed our marks. A search with twice the effort, from another seed, found a lower form, by over 0.02 J/m², in 3 of 34 films with an ending or moved ions that keep their phase. The largest gain was 0.09 J/m², or 8% of their mean surface energy. The records give the forms so found, but a film with no such start may have missed as much. With hydrogen on the faces, the levels depend on which of several nearly tied arrangements is lowest. In 33 of our first 94 watered films with several forms, those within 0.1 eV of each other differed by over 0.5 eV in the vacuum's step, and by up to 1.9 eV, or 30% of an ionisation energy. One-shot gaps are wider than self-consistent ones by 10% in TiO2, 32% in CeO2, and within 5% of them in our other compounds that had both."}, {"for": ["1 × (O replaced by 2 F) on each face", "2 × (O replaced by 2 F) on each face", "1 × (3 O replaced by 2 N) on each face", "1 × (O added as a peroxide) on each face", "2 × (O added as a peroxide) on each face"], "about": "Single points, in VASP unless another code is named, on r²SCAN+rVV10 structures that the learned potential PET-MAD searched, at 0 K with static nuclei. One-shot HSE06 is HSE06's energy and levels on r²SCAN+rVV10's orbitals, without self-consistency. The crystals' ionisation energies in HSE06, one-shot or self-consistent, against 9 from photoemission on oxides and GaN: 7% off on average (our mark is 10%), and 3 are too large in size; the changes between them are 71% off (mark 50%), and 24 of 27 go the right way. This missed our marks. A search with twice the effort, from another seed, found a lower form, by over 0.02 J/m², in 3 of 34 films with an ending or moved ions that keep their phase. The largest gain was 0.09 J/m², or 8% of their mean surface energy. The records give the forms so found, but a film with no such start may have missed as much. One-shot gaps are wider than self-consistent ones by 10% in TiO2, 32% in CeO2, and within 5% of them in our other compounds that had both."}], "members": [{"member": "bare", "note": "A film that we count as having left this phase is 0.33 J/m² lower in r²SCAN+rVV10. Any faces with which it leaves its phase are passed over, so its faces needn't be those that it has at other thicknesses.", "r²SCAN+rVV10": 4.08, "one-shot HSE06": 5.27, "HSE06": 5.17}, {"member": "1 × (H2O taken up) on each face", "note": "The bare film that its change counts from is only metastable, 0.33 J/m² over one that has left the phase, in r²SCAN+rVV10.", "r²SCAN+rVV10": 4.27, "one-shot HSE06": 5.52, "HSE06": 5.41}, {"member": "2 × (H2O taken up) on each face", "note": "The bare film that its change counts from is only metastable, 0.33 J/m² over one that has left the phase, in r²SCAN+rVV10.", "r²SCAN+rVV10": 4.43, "one-shot HSE06": 5.74, "HSE06": 5.61}, {"member": "3 × (H2O taken up) on each face", "note": "The bare film that its change counts from is only metastable, 0.33 J/m² over one that has left the phase, in r²SCAN+rVV10. Some of its molecules are on no cation, and its levels depend on how those are turned, so they aren't compared."}, {"member": "4 × (H2O taken up) on each face", "note": "The bare film that its change counts from is only metastable, 0.33 J/m² over one that has left the phase, in r²SCAN+rVV10. Some of its molecules are on no cation, and its levels depend on how those are turned, so they aren't compared."}, {"member": "1 × (HF taken up) on each face", "note": "The bare film that its change counts from is only metastable, 0.33 J/m² over one that has left the phase, in r²SCAN+rVV10.", "r²SCAN+rVV10": 4.3, "one-shot HSE06": 5.55, "HSE06": 5.44}, {"member": "2 × (HF taken up) on each face", "note": "It lies on another cut of the crystal than the one that breaks the fewest bonds, on which it ended higher or left its phase. Like films may lie on either cut, and a difference between them can be mainly due to that. The bare film that its change counts from lies on another cut of the crystal, so that change includes rearranging the film from one cut to the other. The bare film that its change counts from is only metastable, 0.33 J/m² over one that has left the phase, in r²SCAN+rVV10.", "r²SCAN+rVV10": 4.36, "one-shot HSE06": 5.6, "HSE06": 5.5}, {"member": "1 × (HCl taken up) on each face", "note": "The bare film that its change counts from is only metastable, 0.33 J/m² over one that has left the phase, in r²SCAN+rVV10.", "r²SCAN+rVV10": 3.78, "one-shot HSE06": 4.93, "HSE06": 4.8}, {"member": "2 × (HCl taken up) on each face", "note": "The bare film that its change counts from is only metastable, 0.33 J/m² over one that has left the phase, in r²SCAN+rVV10.", "r²SCAN+rVV10": 3.67, "one-shot HSE06": 4.76, "HSE06": 4.6}, {"member": "1 × (NH3 taken up) on each face", "note": "The bare film that its change counts from is only metastable, 0.33 J/m² over one that has left the phase, in r²SCAN+rVV10.", "r²SCAN+rVV10": 4.18, "one-shot HSE06": 5.38, "HSE06": 5.27}, {"member": "2 × (NH3 taken up) on each face", "note": "The first empty level of the film lies so near the vacuum's that it may be a state of the vacuum. The bare film that its change counts from is only metastable, 0.33 J/m² over one that has left the phase, in r²SCAN+rVV10.", "r²SCAN+rVV10": 4.2, "one-shot HSE06": 4.83, "HSE06": 4.74}, {"member": "1 × (O replaced by 2 F) on each face", "note": "The bare film that its change counts from is only metastable, 0.33 J/m² over one that has left the phase, in r²SCAN+rVV10.", "r²SCAN+rVV10": 4.4, "one-shot HSE06": 5.63, "HSE06": 5.52}, {"member": "2 × (O replaced by 2 F) on each face", "note": "It lies on another cut of the crystal than the one that breaks the fewest bonds, on which it ended higher or left its phase. Like films may lie on either cut, and a difference between them can be mainly due to that. The bare film that its change counts from lies on another cut of the crystal, so that change includes rearranging the film from one cut to the other. The bare film that its change counts from is only metastable, 0.33 J/m² over one that has left the phase, in r²SCAN+rVV10.", "r²SCAN+rVV10": 4.4, "one-shot HSE06": 5.64, "HSE06": 5.55}, {"member": "1 × (O replaced by NH) on each face", "note": "The bare film that its change counts from is only metastable, 0.33 J/m² over one that has left the phase, in r²SCAN+rVV10.", "r²SCAN+rVV10": 2.9, "one-shot HSE06": 3.88, "HSE06": 3.78}, {"member": "2 × (O replaced by NH) on each face", "note": "The bare film that its change counts from is only metastable, 0.33 J/m² over one that has left the phase, in r²SCAN+rVV10.", "r²SCAN+rVV10": 3.67, "one-shot HSE06": 4.67, "HSE06": 4.61}, {"member": "1 × (3 O replaced by 2 N) on each face", "note": "The bare film that its change counts from is only metastable, 0.33 J/m² over one that has left the phase, in r²SCAN+rVV10.", "r²SCAN+rVV10": 2.7, "one-shot HSE06": 3.51, "HSE06": 3.43}, {"member": "1 × (O added as a peroxide) on each face", "note": "The bare film that its change counts from is only metastable, 0.33 J/m² over one that has left the phase, in r²SCAN+rVV10.", "r²SCAN+rVV10": 3.72, "one-shot HSE06": 5.09, "HSE06": 4.98}, {"member": "2 × (O added as a peroxide) on each face", "note": "The bare film that its change counts from is only metastable, 0.33 J/m² over one that has left the phase, in r²SCAN+rVV10.", "r²SCAN+rVV10": 2.92, "one-shot HSE06": 4.16, "HSE06": 3.95}], "agreement": {"margin": 0.05, "all methods": {"on_each_member's_sign": {"agree": 16, "disagree": 0}, "on_each_pair's_order": {"agree": 104, "disagree": 4, "too_close_to_tell": 12}}, "one-shot HSE06 against r²SCAN+rVV10": {"on_each_member's_sign": {"agree": 16, "disagree": 0}, "on_each_pair's_order": {"agree": 104, "disagree": 4, "too_close_to_tell": 12}, "mean_difference": 1.14, "mean_absolute_difference_as_percent_of_the_mean_size": 29.3, "mean_absolute_difference_in_changes_between_members_as_percent_of_their_mean_size": 32.0}, "HSE06 against r²SCAN+rVV10": {"on_each_member's_sign": {"agree": 16, "disagree": 0}, "on_each_pair's_order": {"agree": 105, "disagree": 4, "too_close_to_tell": 11}, "mean_difference": 1.02, "mean_absolute_difference_as_percent_of_the_mean_size": 26.4, "mean_absolute_difference_in_changes_between_members_as_percent_of_their_mean_size": 31.1}}}, {"quantity": "the crystal's ionisation energy through the film's faces, as their mean, in eV", "methods_and_checks": [{"for": ["bare"], "about": "Single points, in VASP unless another code is named, on r²SCAN+rVV10 structures that the learned potential PET-MAD searched, at 0 K with static nuclei. One-shot HSE06 is HSE06's energy and levels on r²SCAN+rVV10's orbitals, without self-consistency. The crystals' ionisation energies in HSE06, one-shot or self-consistent, against 9 from photoemission on oxides and GaN: 7% off on average (our mark is 10%), and 3 are too large in size; the changes between them are 71% off (mark 50%), and 24 of 27 go the right way. This missed our marks. A search with twice the effort, from another seed, found a lower form, by over 0.02 J/m², in 0 of 40 bare films that keep their phase. The largest gain was 0.00 J/m², or 0% of their mean surface energy. The records give the forms so found, but a film with no such start may have missed as much. One-shot gaps are wider than self-consistent ones by 10% in TiO2, 32% in CeO2, and within 5% of them in our other compounds that had both."}, {"for": ["1 × (H2O taken up) on each face", "2 × (H2O taken up) on each face", "3 × (H2O taken up) on each face", "4 × (H2O taken up) on each face", "1 × (HF taken up) on each face", "2 × (HF taken up) on each face", "1 × (HCl taken up) on each face", "2 × (HCl taken up) on each face", "1 × (NH3 taken up) on each face", "2 × (NH3 taken up) on each face", "1 × (O replaced by NH) on each face", "2 × (O replaced by NH) on each face"], "about": "Single points, in VASP unless another code is named, on r²SCAN+rVV10 structures that the learned potential PET-MAD searched, at 0 K with static nuclei. One-shot HSE06 is HSE06's energy and levels on r²SCAN+rVV10's orbitals, without self-consistency. The crystals' ionisation energies in HSE06, one-shot or self-consistent, against 9 from photoemission on oxides and GaN: 7% off on average (our mark is 10%), and 3 are too large in size; the changes between them are 71% off (mark 50%), and 24 of 27 go the right way. This missed our marks. A search with twice the effort, from another seed, found a lower form, by over 0.02 J/m², in 3 of 34 films with an ending or moved ions that keep their phase. The largest gain was 0.09 J/m², or 8% of their mean surface energy. The records give the forms so found, but a film with no such start may have missed as much. With hydrogen on the faces, the levels depend on which of several nearly tied arrangements is lowest. In 33 of our first 94 watered films with several forms, those within 0.1 eV of each other differed by over 0.5 eV in the vacuum's step, and by up to 1.9 eV, or 30% of an ionisation energy. One-shot gaps are wider than self-consistent ones by 10% in TiO2, 32% in CeO2, and within 5% of them in our other compounds that had both."}, {"for": ["1 × (O replaced by 2 F) on each face", "2 × (O replaced by 2 F) on each face", "1 × (3 O replaced by 2 N) on each face", "1 × (O added as a peroxide) on each face", "2 × (O added as a peroxide) on each face"], "about": "Single points, in VASP unless another code is named, on r²SCAN+rVV10 structures that the learned potential PET-MAD searched, at 0 K with static nuclei. One-shot HSE06 is HSE06's energy and levels on r²SCAN+rVV10's orbitals, without self-consistency. The crystals' ionisation energies in HSE06, one-shot or self-consistent, against 9 from photoemission on oxides and GaN: 7% off on average (our mark is 10%), and 3 are too large in size; the changes between them are 71% off (mark 50%), and 24 of 27 go the right way. This missed our marks. A search with twice the effort, from another seed, found a lower form, by over 0.02 J/m², in 3 of 34 films with an ending or moved ions that keep their phase. The largest gain was 0.09 J/m², or 8% of their mean surface energy. The records give the forms so found, but a film with no such start may have missed as much. One-shot gaps are wider than self-consistent ones by 10% in TiO2, 32% in CeO2, and within 5% of them in our other compounds that had both."}], "members": [{"member": "bare", "note": "A film that we count as having left this phase is 0.33 J/m² lower in r²SCAN+rVV10. Any faces with which it leaves its phase are passed over, so its faces needn't be those that it has at other thicknesses.", "r²SCAN+rVV10": 7.77, "one-shot HSE06": 8.52, "HSE06": 8.53}, {"member": "1 × (H2O taken up) on each face", "note": "The bare film that its change counts from is only metastable, 0.33 J/m² over one that has left the phase, in r²SCAN+rVV10.", "r²SCAN+rVV10": 7.03, "one-shot HSE06": 7.78, "HSE06": 7.82}, {"member": "2 × (H2O taken up) on each face", "note": "The bare film that its change counts from is only metastable, 0.33 J/m² over one that has left the phase, in r²SCAN+rVV10.", "r²SCAN+rVV10": 7.32, "one-shot HSE06": 8.08, "HSE06": 8.12}, {"member": "3 × (H2O taken up) on each face", "note": "The bare film that its change counts from is only metastable, 0.33 J/m² over one that has left the phase, in r²SCAN+rVV10. Some of its molecules are on no cation, and its levels depend on how those are turned, so they aren't compared."}, {"member": "4 × (H2O taken up) on each face", "note": "The bare film that its change counts from is only metastable, 0.33 J/m² over one that has left the phase, in r²SCAN+rVV10. Some of its molecules are on no cation, and its levels depend on how those are turned, so they aren't compared."}, {"member": "1 × (HF taken up) on each face", "note": "The bare film that its change counts from is only metastable, 0.33 J/m² over one that has left the phase, in r²SCAN+rVV10.", "r²SCAN+rVV10": 8.32, "one-shot HSE06": 9.07, "HSE06": 9.14}, {"member": "2 × (HF taken up) on each face", "note": "It lies on another cut of the crystal than the one that breaks the fewest bonds, on which it ended higher or left its phase. Like films may lie on either cut, and a difference between them can be mainly due to that. The bare film that its change counts from lies on another cut of the crystal, so that change includes rearranging the film from one cut to the other. The bare film that its change counts from is only metastable, 0.33 J/m² over one that has left the phase, in r²SCAN+rVV10.", "r²SCAN+rVV10": 7.08, "one-shot HSE06": 7.83, "HSE06": 7.84}, {"member": "1 × (HCl taken up) on each face", "note": "The bare film that its change counts from is only metastable, 0.33 J/m² over one that has left the phase, in r²SCAN+rVV10.", "r²SCAN+rVV10": 8.4, "one-shot HSE06": 9.15, "HSE06": 9.17}, {"member": "2 × (HCl taken up) on each face", "note": "The bare film that its change counts from is only metastable, 0.33 J/m² over one that has left the phase, in r²SCAN+rVV10.", "r²SCAN+rVV10": 8.86, "one-shot HSE06": 9.61, "HSE06": 9.65}, {"member": "1 × (NH3 taken up) on each face", "note": "The bare film that its change counts from is only metastable, 0.33 J/m² over one that has left the phase, in r²SCAN+rVV10.", "r²SCAN+rVV10": 5.77, "one-shot HSE06": 6.52, "HSE06": 6.5}, {"member": "2 × (NH3 taken up) on each face", "note": "The first empty level of the film lies so near the vacuum's that it may be a state of the vacuum. The bare film that its change counts from is only metastable, 0.33 J/m² over one that has left the phase, in r²SCAN+rVV10.", "r²SCAN+rVV10": 4.65, "one-shot HSE06": 5.41, "HSE06": 5.33}, {"member": "1 × (O replaced by 2 F) on each face", "note": "The bare film that its change counts from is only metastable, 0.33 J/m² over one that has left the phase, in r²SCAN+rVV10.", "r²SCAN+rVV10": 9.0, "one-shot HSE06": 9.75, "HSE06": 9.85}, {"member": "2 × (O replaced by 2 F) on each face", "note": "It lies on another cut of the crystal than the one that breaks the fewest bonds, on which it ended higher or left its phase. Like films may lie on either cut, and a difference between them can be mainly due to that. The bare film that its change counts from lies on another cut of the crystal, so that change includes rearranging the film from one cut to the other. The bare film that its change counts from is only metastable, 0.33 J/m² over one that has left the phase, in r²SCAN+rVV10.", "r²SCAN+rVV10": 8.27, "one-shot HSE06": 9.02, "HSE06": 9.07}, {"member": "1 × (O replaced by NH) on each face", "note": "The bare film that its change counts from is only metastable, 0.33 J/m² over one that has left the phase, in r²SCAN+rVV10.", "r²SCAN+rVV10": 6.93, "one-shot HSE06": 7.69, "HSE06": 7.68}, {"member": "2 × (O replaced by NH) on each face", "note": "The bare film that its change counts from is only metastable, 0.33 J/m² over one that has left the phase, in r²SCAN+rVV10.", "r²SCAN+rVV10": 6.3, "one-shot HSE06": 7.05, "HSE06": 6.99}, {"member": "1 × (3 O replaced by 2 N) on each face", "note": "The bare film that its change counts from is only metastable, 0.33 J/m² over one that has left the phase, in r²SCAN+rVV10.", "r²SCAN+rVV10": 6.13, "one-shot HSE06": 6.88, "HSE06": 6.73}, {"member": "1 × (O added as a peroxide) on each face", "note": "The bare film that its change counts from is only metastable, 0.33 J/m² over one that has left the phase, in r²SCAN+rVV10.", "r²SCAN+rVV10": 7.81, "one-shot HSE06": 8.57, "HSE06": 8.58}, {"member": "2 × (O added as a peroxide) on each face", "note": "The bare film that its change counts from is only metastable, 0.33 J/m² over one that has left the phase, in r²SCAN+rVV10.", "r²SCAN+rVV10": 9.43, "one-shot HSE06": 10.19, "HSE06": 10.36}], "agreement": {"margin": 0.05, "all methods": {"on_each_member's_sign": {"agree": 16, "disagree": 0}, "on_each_pair's_order": {"agree": 116, "disagree": 0, "too_close_to_tell": 4}}, "one-shot HSE06 against r²SCAN+rVV10": {"on_each_member's_sign": {"agree": 16, "disagree": 0}, "on_each_pair's_order": {"agree": 117, "disagree": 0, "too_close_to_tell": 3}, "mean_difference": 0.753, "mean_absolute_difference_as_percent_of_the_mean_size": 10.1, "mean_absolute_difference_in_changes_between_members_as_percent_of_their_mean_size": 0.3}, "HSE06 against r²SCAN+rVV10": {"on_each_member's_sign": {"agree": 16, "disagree": 0}, "on_each_pair's_order": {"agree": 116, "disagree": 0, "too_close_to_tell": 4}, "mean_difference": 0.768, "mean_absolute_difference_as_percent_of_the_mean_size": 10.3, "mean_absolute_difference_in_changes_between_members_as_percent_of_their_mean_size": 5.4}}}, {"quantity": "the mean surface stress, in N/m", "methods_and_checks": [{"for": ["bare"], "about": "Single points, in VASP unless another code is named, on r²SCAN+rVV10 structures that the learned potential PET-MAD searched, at 0 K with static nuclei. One-shot HSE06 is HSE06's energy and levels on r²SCAN+rVV10's orbitals, without self-consistency. It hasn't been checked against measurements. A search with twice the effort, from another seed, found a lower form, by over 0.02 J/m², in 0 of 40 bare films that keep their phase. The largest gain was 0.00 J/m², or 0% of their mean surface energy. The records give the forms so found, but a film with no such start may have missed as much."}, {"for": ["1 × (H2O taken up) on each face", "2 × (H2O taken up) on each face", "3 × (H2O taken up) on each face", "4 × (H2O taken up) on each face", "1 × (HF taken up) on each face", "2 × (HF taken up) on each face", "1 × (HCl taken up) on each face", "2 × (HCl taken up) on each face", "1 × (NH3 taken up) on each face", "2 × (NH3 taken up) on each face", "1 × (O replaced by 2 F) on each face", "2 × (O replaced by 2 F) on each face", "1 × (O replaced by NH) on each face", "2 × (O replaced by NH) on each face", "1 × (3 O replaced by 2 N) on each face", "1 × (O added as a peroxide) on each face", "2 × (O added as a peroxide) on each face"], "about": "Single points, in VASP unless another code is named, on r²SCAN+rVV10 structures that the learned potential PET-MAD searched, at 0 K with static nuclei. One-shot HSE06 is HSE06's energy and levels on r²SCAN+rVV10's orbitals, without self-consistency. It hasn't been checked against measurements. A search with twice the effort, from another seed, found a lower form, by over 0.02 J/m², in 3 of 34 films with an ending or moved ions that keep their phase. The largest gain was 0.09 J/m², or 8% of their mean surface energy. The records give the forms so found, but a film with no such start may have missed as much."}], "members": [{"member": "bare", "note": "A film that we count as having left this phase is 0.33 J/m² lower in r²SCAN+rVV10. Any faces with which it leaves its phase are passed over, so its faces needn't be those that it has at other thicknesses.", "r²SCAN+rVV10": -0.86}, {"member": "1 × (H2O taken up) on each face", "note": "The bare film that its change counts from is only metastable, 0.33 J/m² over one that has left the phase, in r²SCAN+rVV10.", "r²SCAN+rVV10": -1.19}, {"member": "2 × (H2O taken up) on each face", "note": "The bare film that its change counts from is only metastable, 0.33 J/m² over one that has left the phase, in r²SCAN+rVV10.", "r²SCAN+rVV10": -1.44}, {"member": "3 × (H2O taken up) on each face", "note": "The bare film that its change counts from is only metastable, 0.33 J/m² over one that has left the phase, in r²SCAN+rVV10. Some of its molecules are on no cation, and its levels depend on how those are turned, so they aren't compared.", "r²SCAN+rVV10": -1.18}, {"member": "4 × (H2O taken up) on each face", "note": "The bare film that its change counts from is only metastable, 0.33 J/m² over one that has left the phase, in r²SCAN+rVV10. Some of its molecules are on no cation, and its levels depend on how those are turned, so they aren't compared.", "r²SCAN+rVV10": -2.27}, {"member": "1 × (HF taken up) on each face", "note": "The bare film that its change counts from is only metastable, 0.33 J/m² over one that has left the phase, in r²SCAN+rVV10.", "r²SCAN+rVV10": -1.29}, {"member": "2 × (HF taken up) on each face", "note": "It lies on another cut of the crystal than the one that breaks the fewest bonds, on which it ended higher or left its phase. Like films may lie on either cut, and a difference between them can be mainly due to that. The bare film that its change counts from lies on another cut of the crystal, so that change includes rearranging the film from one cut to the other. The bare film that its change counts from is only metastable, 0.33 J/m² over one that has left the phase, in r²SCAN+rVV10.", "r²SCAN+rVV10": -0.18}, {"member": "1 × (HCl taken up) on each face", "note": "The bare film that its change counts from is only metastable, 0.33 J/m² over one that has left the phase, in r²SCAN+rVV10.", "r²SCAN+rVV10": -1.27}, {"member": "2 × (HCl taken up) on each face", "note": "The bare film that its change counts from is only metastable, 0.33 J/m² over one that has left the phase, in r²SCAN+rVV10.", "r²SCAN+rVV10": -1.98}, {"member": "1 × (NH3 taken up) on each face", "note": "The bare film that its change counts from is only metastable, 0.33 J/m² over one that has left the phase, in r²SCAN+rVV10.", "r²SCAN+rVV10": -0.97}, {"member": "2 × (NH3 taken up) on each face", "note": "The first empty level of the film lies so near the vacuum's that it may be a state of the vacuum. The bare film that its change counts from is only metastable, 0.33 J/m² over one that has left the phase, in r²SCAN+rVV10.", "r²SCAN+rVV10": -1.13}, {"member": "1 × (O replaced by 2 F) on each face", "note": "The bare film that its change counts from is only metastable, 0.33 J/m² over one that has left the phase, in r²SCAN+rVV10.", "r²SCAN+rVV10": -0.4}, {"member": "2 × (O replaced by 2 F) on each face", "note": "It lies on another cut of the crystal than the one that breaks the fewest bonds, on which it ended higher or left its phase. Like films may lie on either cut, and a difference between them can be mainly due to that. The bare film that its change counts from lies on another cut of the crystal, so that change includes rearranging the film from one cut to the other. The bare film that its change counts from is only metastable, 0.33 J/m² over one that has left the phase, in r²SCAN+rVV10.", "r²SCAN+rVV10": 0.41}, {"member": "1 × (O replaced by NH) on each face", "note": "The bare film that its change counts from is only metastable, 0.33 J/m² over one that has left the phase, in r²SCAN+rVV10.", "r²SCAN+rVV10": 3.17}, {"member": "2 × (O replaced by NH) on each face", "note": "The bare film that its change counts from is only metastable, 0.33 J/m² over one that has left the phase, in r²SCAN+rVV10.", "r²SCAN+rVV10": -3.41}, {"member": "1 × (3 O replaced by 2 N) on each face", "note": "The bare film that its change counts from is only metastable, 0.33 J/m² over one that has left the phase, in r²SCAN+rVV10.", "r²SCAN+rVV10": -4.87}, {"member": "1 × (O added as a peroxide) on each face", "note": "The bare film that its change counts from is only metastable, 0.33 J/m² over one that has left the phase, in r²SCAN+rVV10.", "r²SCAN+rVV10": 3.65}, {"member": "2 × (O added as a peroxide) on each face", "note": "The bare film that its change counts from is only metastable, 0.33 J/m² over one that has left the phase, in r²SCAN+rVV10.", "r²SCAN+rVV10": -1.04}]}, {"quantity": "the mean surface energy of its two faces, against free H2O at 0 K, in J/m²", "methods_and_checks": ["Single points, in VASP unless another code is named, on r²SCAN+rVV10 structures that the learned potential PET-MAD searched, at 0 K with static nuclei. One-shot HSE06 is HSE06's energy and levels on r²SCAN+rVV10's orbitals, without self-consistency. r²SCAN+rVV10's adsorption energies of water, with no vibrations, against 10 heats measured on oxides' powders: 39% off on average (our mark is 25%), and 10 are too large in size; the changes between them are 59% off (mark 50%), and 26 of 33 go the right way. This missed our marks. r²SCAN+rVV10's adsorption energies of water and ammonia, with no vibrations, against 6 from thermal desorption off single faces of TiO2 and MgO: 24% off on average (our mark is 25%), and 5 are too large in size; the changes between them are 40% off (mark 50%), and 6 of 6 go the right way. This met our marks. r²SCAN+rVV10's surface energies with water, against 7 measured on powders: 62% off on average (our mark is 25%), and 0 are too large in size; the changes between them are 92% off (mark 50%), and 13 of 17 go the right way. This missed our marks. A search with twice the effort, from another seed, found a lower form, by over 0.02 J/m², in 3 of 34 films with an ending or moved ions that keep their phase. The largest gain was 0.09 J/m², or 8% of their mean surface energy. The records give the forms so found, but a film with no such start may have missed as much."], "members": [{"member": "1 × (H2O taken up) on each face", "note": "The bare film that its change counts from is only metastable, 0.33 J/m² over one that has left the phase, in r²SCAN+rVV10.", "r²SCAN+rVV10": 0.964, "r²SCAN": 0.807, "PBEsol": 0.693, "LDA": 0.676, "one-shot HSE06": 0.764, "HSE06": 0.759}, {"member": "2 × (H2O taken up) on each face", "note": "The bare film that its change counts from is only metastable, 0.33 J/m² over one that has left the phase, in r²SCAN+rVV10.", "r²SCAN+rVV10": -0.091, "r²SCAN": -0.136, "PBEsol": -0.147, "LDA": -0.425, "one-shot HSE06": -0.034, "HSE06": -0.038}, {"member": "3 × (H2O taken up) on each face", "note": "The bare film that its change counts from is only metastable, 0.33 J/m² over one that has left the phase, in r²SCAN+rVV10. Some of its molecules are on no cation, and its levels depend on how those are turned, so they aren't compared.", "r²SCAN+rVV10": -0.509, "r²SCAN": -0.486, "PBEsol": -0.542, "LDA": -0.999, "one-shot HSE06": -0.307, "HSE06": -0.317}, {"member": "4 × (H2O taken up) on each face", "note": "The bare film that its change counts from is only metastable, 0.33 J/m² over one that has left the phase, in r²SCAN+rVV10. Some of its molecules are on no cation, and its levels depend on how those are turned, so they aren't compared.", "r²SCAN+rVV10": -0.992, "r²SCAN": -0.894, "PBEsol": -1.045, "LDA": -1.765, "one-shot HSE06": -0.63, "HSE06": -0.644}], "agreement": {"margin": 0.02, "all methods": {"on_each_member's_sign": {"agree": 4, "disagree": 0}, "on_each_pair's_order": {"agree": 6, "disagree": 0}}, "r²SCAN against r²SCAN+rVV10": {"on_each_member's_sign": {"agree": 4, "disagree": 0}, "on_each_pair's_order": {"agree": 6, "disagree": 0}, "mean_difference": -0.0202, "mean_absolute_difference_as_percent_of_the_mean_size": 12.6, "mean_absolute_difference_in_changes_between_members_as_percent_of_their_mean_size": 13.3}, "PBEsol against r²SCAN+rVV10": {"on_each_member's_sign": {"agree": 4, "disagree": 0}, "on_each_pair's_order": {"agree": 6, "disagree": 0}, "mean_difference": -0.103, "mean_absolute_difference_as_percent_of_the_mean_size": 16.2, "mean_absolute_difference_in_changes_between_members_as_percent_of_their_mean_size": 11.4}, "LDA against r²SCAN+rVV10": {"on_each_member's_sign": {"agree": 4, "disagree": 0}, "on_each_pair's_order": {"agree": 6, "disagree": 0}, "mean_difference": -0.471, "mean_absolute_difference_as_percent_of_the_mean_size": 73.7, "mean_absolute_difference_in_changes_between_members_as_percent_of_their_mean_size": 25.6}, "one-shot HSE06 against r²SCAN+rVV10": {"on_each_member's_sign": {"agree": 4, "disagree": 0}, "on_each_pair's_order": {"agree": 6, "disagree": 0}, "mean_difference": 0.105, "mean_absolute_difference_as_percent_of_the_mean_size": 32.1, "mean_absolute_difference_in_changes_between_members_as_percent_of_their_mean_size": 29.1}, "HSE06 against r²SCAN+rVV10": {"on_each_member's_sign": {"agree": 4, "disagree": 0}, "on_each_pair's_order": {"agree": 6, "disagree": 0}, "mean_difference": 0.097, "mean_absolute_difference_as_percent_of_the_mean_size": 31.2, "mean_absolute_difference_in_changes_between_members_as_percent_of_their_mean_size": 28.6}}}, {"quantity": "the film's energy over the compound's usual crystal, against free H2O at 0 K, in meV per cation", "methods_and_checks": ["Single points, in VASP unless another code is named, on r²SCAN+rVV10 structures that the learned potential PET-MAD searched, at 0 K with static nuclei. One-shot HSE06 is HSE06's energy and levels on r²SCAN+rVV10's orbitals, without self-consistency. r²SCAN+rVV10's adsorption energies of water, with no vibrations, against 10 heats measured on oxides' powders: 39% off on average (our mark is 25%), and 10 are too large in size; the changes between them are 59% off (mark 50%), and 26 of 33 go the right way. This missed our marks. r²SCAN+rVV10's adsorption energies of water and ammonia, with no vibrations, against 6 from thermal desorption off single faces of TiO2 and MgO: 24% off on average (our mark is 25%), and 5 are too large in size; the changes between them are 40% off (mark 50%), and 6 of 6 go the right way. This met our marks. r²SCAN+rVV10's surface energies with water, against 7 measured on powders: 62% off on average (our mark is 25%), and 0 are too large in size; the changes between them are 92% off (mark 50%), and 13 of 17 go the right way. This missed our marks. A search with twice the effort, from another seed, found a lower form, by over 0.02 J/m², in 3 of 34 films with an ending or moved ions that keep their phase. The largest gain was 0.09 J/m², or 8% of their mean surface energy. The records give the forms so found, but a film with no such start may have missed as much."], "members": [{"member": "1 × (H2O taken up) on each face", "note": "The bare film that its change counts from is only metastable, 0.33 J/m² over one that has left the phase, in r²SCAN+rVV10.", "r²SCAN+rVV10": 289.4, "r²SCAN": 264.5, "PBEsol": 234.0, "LDA": 214.5, "one-shot HSE06": 267.1, "HSE06": 266.3}, {"member": "2 × (H2O taken up) on each face", "note": "The bare film that its change counts from is only metastable, 0.33 J/m² over one that has left the phase, in r²SCAN+rVV10.", "r²SCAN+rVV10": -4.2, "r²SCAN": 2.0, "PBEsol": 0.1, "LDA": -91.8, "one-shot HSE06": 45.1, "HSE06": 44.4}, {"member": "3 × (H2O taken up) on each face", "note": "The bare film that its change counts from is only metastable, 0.33 J/m² over one that has left the phase, in r²SCAN+rVV10. Some of its molecules are on no cation, and its levels depend on how those are turned, so they aren't compared.", "r²SCAN+rVV10": -120.7, "r²SCAN": -95.5, "PBEsol": -109.9, "LDA": -251.6, "one-shot HSE06": -31.1, "HSE06": -33.1}, {"member": "4 × (H2O taken up) on each face", "note": "The bare film that its change counts from is only metastable, 0.33 J/m² over one that has left the phase, in r²SCAN+rVV10. Some of its molecules are on no cation, and its levels depend on how those are turned, so they aren't compared.", "r²SCAN+rVV10": -255.0, "r²SCAN": -209.2, "PBEsol": -250.0, "LDA": -465.0, "one-shot HSE06": -121.0, "HSE06": -124.1}], "agreement": {"margin": 3.0, "all methods": {"on_each_member's_sign": {"agree": 3, "disagree": 1}, "on_each_pair's_order": {"agree": 6, "disagree": 0}}, "r²SCAN against r²SCAN+rVV10": {"on_each_member's_sign": {"agree": 3, "disagree": 0, "too_close_to_tell": 1}, "on_each_pair's_order": {"agree": 6, "disagree": 0}, "mean_difference": 13.1, "mean_absolute_difference_as_percent_of_the_mean_size": 15.3, "mean_absolute_difference_in_changes_between_members_as_percent_of_their_mean_size": 13.2}, "PBEsol against r²SCAN+rVV10": {"on_each_member's_sign": {"agree": 3, "disagree": 0, "too_close_to_tell": 1}, "on_each_pair's_order": {"agree": 6, "disagree": 0}, "mean_difference": -8.82, "mean_absolute_difference_as_percent_of_the_mean_size": 11.3, "mean_absolute_difference_in_changes_between_members_as_percent_of_their_mean_size": 11.4}, "LDA against r²SCAN+rVV10": {"on_each_member's_sign": {"agree": 4, "disagree": 0}, "on_each_pair's_order": {"agree": 6, "disagree": 0}, "mean_difference": -126.0, "mean_absolute_difference_as_percent_of_the_mean_size": 75.2, "mean_absolute_difference_in_changes_between_members_as_percent_of_their_mean_size": 25.6}, "one-shot HSE06 against r²SCAN+rVV10": {"on_each_member's_sign": {"agree": 3, "disagree": 1}, "on_each_pair's_order": {"agree": 6, "disagree": 0}, "mean_difference": 62.7, "mean_absolute_difference_as_percent_of_the_mean_size": 44.1, "mean_absolute_difference_in_changes_between_members_as_percent_of_their_mean_size": 29.1}, "HSE06 against r²SCAN+rVV10": {"on_each_member's_sign": {"agree": 3, "disagree": 1}, "on_each_pair's_order": {"agree": 6, "disagree": 0}, "mean_difference": 61.0, "mean_absolute_difference_as_percent_of_the_mean_size": 43.4, "mean_absolute_difference_in_changes_between_members_as_percent_of_their_mean_size": 28.6}}}, {"quantity": "the energy of the change from the bare film, against free H2O at 0 K, in eV for each (H2O taken up)", "methods_and_checks": ["Single points, in VASP unless another code is named, on r²SCAN+rVV10 structures that the learned potential PET-MAD searched, at 0 K with static nuclei. One-shot HSE06 is HSE06's energy and levels on r²SCAN+rVV10's orbitals, without self-consistency. r²SCAN+rVV10's adsorption energies of water, with no vibrations, against 10 heats measured on oxides' powders: 39% off on average (our mark is 25%), and 10 are too large in size; the changes between them are 59% off (mark 50%), and 26 of 33 go the right way. This missed our marks. r²SCAN+rVV10's adsorption energies of water and ammonia, with no vibrations, against 6 from thermal desorption off single faces of TiO2 and MgO: 24% off on average (our mark is 25%), and 5 are too large in size; the changes between them are 40% off (mark 50%), and 6 of 6 go the right way. This met our marks. r²SCAN+rVV10's surface energies with water, against 7 measured on powders: 62% off on average (our mark is 25%), and 0 are too large in size; the changes between them are 92% off (mark 50%), and 13 of 17 go the right way. This missed our marks. A search with twice the effort, from another seed, found a lower form, by over 0.02 J/m², in 3 of 34 films with an ending or moved ions that keep their phase. The largest gain was 0.09 J/m², or 8% of their mean surface energy. The records give the forms so found, but a film with no such start may have missed as much."], "members": [{"member": "1 × (H2O taken up) on each face", "note": "The bare film that its change counts from is only metastable, 0.33 J/m² over one that has left the phase, in r²SCAN+rVV10.", "r²SCAN+rVV10": -1.928, "r²SCAN": -1.789, "PBEsol": -1.725, "LDA": -2.127, "one-shot HSE06": -1.656, "HSE06": -1.659}, {"member": "2 × (H2O taken up) on each face", "note": "The bare film that its change counts from is only metastable, 0.33 J/m² over one that has left the phase, in r²SCAN+rVV10.", "r²SCAN+rVV10": -1.844, "r²SCAN": -1.682, "PBEsol": -1.564, "LDA": -1.983, "one-shot HSE06": -1.494, "HSE06": -1.495}, {"member": "3 × (H2O taken up) on each face", "note": "The bare film that its change counts from is only metastable, 0.33 J/m² over one that has left the phase, in r²SCAN+rVV10. Some of its molecules are on no cation, and its levels depend on how those are turned, so they aren't compared.", "r²SCAN+rVV10": -1.463, "r²SCAN": -1.316, "PBEsol": -1.263, "LDA": -1.641, "one-shot HSE06": -1.148, "HSE06": -1.152}, {"member": "4 × (H2O taken up) on each face", "note": "The bare film that its change counts from is only metastable, 0.33 J/m² over one that has left the phase, in r²SCAN+rVV10. Some of its molecules are on no cation, and its levels depend on how those are turned, so they aren't compared.", "r²SCAN+rVV10": -1.298, "r²SCAN": -1.158, "PBEsol": -1.157, "LDA": -1.551, "one-shot HSE06": -0.996, "HSE06": -1.0}], "agreement": {"margin": 0.03, "all methods": {"on_each_member's_sign": {"agree": 4, "disagree": 0}, "on_each_pair's_order": {"agree": 6, "disagree": 0}}, "r²SCAN against r²SCAN+rVV10": {"on_each_member's_sign": {"agree": 4, "disagree": 0}, "on_each_pair's_order": {"agree": 6, "disagree": 0}, "mean_difference": 0.147, "mean_absolute_difference_as_percent_of_the_mean_size": 9.0, "mean_absolute_difference_in_changes_between_members_as_percent_of_their_mean_size": 3.3}, "PBEsol against r²SCAN+rVV10": {"on_each_member's_sign": {"agree": 4, "disagree": 0}, "on_each_pair's_order": {"agree": 6, "disagree": 0}, "mean_difference": 0.206, "mean_absolute_difference_as_percent_of_the_mean_size": 12.6, "mean_absolute_difference_in_changes_between_members_as_percent_of_their_mean_size": 18.5}, "LDA against r²SCAN+rVV10": {"on_each_member's_sign": {"agree": 4, "disagree": 0}, "on_each_pair's_order": {"agree": 6, "disagree": 0}, "mean_difference": -0.192, "mean_absolute_difference_as_percent_of_the_mean_size": 11.8, "mean_absolute_difference_in_changes_between_members_as_percent_of_their_mean_size": 16.0}, "one-shot HSE06 against r²SCAN+rVV10": {"on_each_member's_sign": {"agree": 4, "disagree": 0}, "on_each_pair's_order": {"agree": 6, "disagree": 0}, "mean_difference": 0.31, "mean_absolute_difference_as_percent_of_the_mean_size": 19.0, "mean_absolute_difference_in_changes_between_members_as_percent_of_their_mean_size": 10.9}, "HSE06 against r²SCAN+rVV10": {"on_each_member's_sign": {"agree": 4, "disagree": 0}, "on_each_pair's_order": {"agree": 6, "disagree": 0}, "mean_difference": 0.307, "mean_absolute_difference_as_percent_of_the_mean_size": 18.8, "mean_absolute_difference_in_changes_between_members_as_percent_of_their_mean_size": 11.1}}}, {"quantity": "the mean surface energy of its two faces, against free HF at 0 K, in J/m²", "methods_and_checks": ["Single points, in VASP unless another code is named, on r²SCAN+rVV10 structures that the learned potential PET-MAD searched, at 0 K with static nuclei. One-shot HSE06 is HSE06's energy and levels on r²SCAN+rVV10's orbitals, without self-consistency. It hasn't been checked against measurements. A search with twice the effort, from another seed, found a lower form, by over 0.02 J/m², in 3 of 34 films with an ending or moved ions that keep their phase. The largest gain was 0.09 J/m², or 8% of their mean surface energy. The records give the forms so found, but a film with no such start may have missed as much."], "members": [{"member": "1 × (HF taken up) on each face", "note": "The bare film that its change counts from is only metastable, 0.33 J/m² over one that has left the phase, in r²SCAN+rVV10.", "r²SCAN+rVV10": 0.675, "r²SCAN": 0.497, "PBEsol": 0.442, "LDA": 0.461, "one-shot HSE06": 0.457, "HSE06": 0.453}, {"member": "2 × (HF taken up) on each face", "note": "It lies on another cut of the crystal than the one that breaks the fewest bonds, on which it ended higher or left its phase. Like films may lie on either cut, and a difference between them can be mainly due to that. The bare film that its change counts from lies on another cut of the crystal, so that change includes rearranging the film from one cut to the other. The bare film that its change counts from is only metastable, 0.33 J/m² over one that has left the phase, in r²SCAN+rVV10.", "r²SCAN+rVV10": -0.893, "r²SCAN": -0.991, "PBEsol": -0.839, "LDA": -1.072, "one-shot HSE06": -0.866, "HSE06": -0.871}], "agreement": {"margin": 0.02, "all methods": {"on_each_member's_sign": {"agree": 2, "disagree": 0}, "on_each_pair's_order": {"agree": 1, "disagree": 0}}, "r²SCAN against r²SCAN+rVV10": {"on_each_member's_sign": {"agree": 2, "disagree": 0}, "on_each_pair's_order": {"agree": 1, "disagree": 0}, "mean_difference": -0.138, "mean_absolute_difference_as_percent_of_the_mean_size": 17.6, "mean_absolute_difference_in_changes_between_members_as_percent_of_their_mean_size": 5.1}, "PBEsol against r²SCAN+rVV10": {"on_each_member's_sign": {"agree": 2, "disagree": 0}, "on_each_pair's_order": {"agree": 1, "disagree": 0}, "mean_difference": -0.0895, "mean_absolute_difference_as_percent_of_the_mean_size": 18.3, "mean_absolute_difference_in_changes_between_members_as_percent_of_their_mean_size": 18.3}, "LDA against r²SCAN+rVV10": {"on_each_member's_sign": {"agree": 2, "disagree": 0}, "on_each_pair's_order": {"agree": 1, "disagree": 0}, "mean_difference": -0.197, "mean_absolute_difference_as_percent_of_the_mean_size": 25.1, "mean_absolute_difference_in_changes_between_members_as_percent_of_their_mean_size": 2.2}, "one-shot HSE06 against r²SCAN+rVV10": {"on_each_member's_sign": {"agree": 2, "disagree": 0}, "on_each_pair's_order": {"agree": 1, "disagree": 0}, "mean_difference": -0.0955, "mean_absolute_difference_as_percent_of_the_mean_size": 15.6, "mean_absolute_difference_in_changes_between_members_as_percent_of_their_mean_size": 15.6}, "HSE06 against r²SCAN+rVV10": {"on_each_member's_sign": {"agree": 2, "disagree": 0}, "on_each_pair's_order": {"agree": 1, "disagree": 0}, "mean_difference": -0.1, "mean_absolute_difference_as_percent_of_the_mean_size": 15.6, "mean_absolute_difference_in_changes_between_members_as_percent_of_their_mean_size": 15.6}}}, {"quantity": "the film's energy over the compound's usual crystal, against free HF at 0 K, in meV per cation", "methods_and_checks": ["Single points, in VASP unless another code is named, on r²SCAN+rVV10 structures that the learned potential PET-MAD searched, at 0 K with static nuclei. One-shot HSE06 is HSE06's energy and levels on r²SCAN+rVV10's orbitals, without self-consistency. It hasn't been checked against measurements. A search with twice the effort, from another seed, found a lower form, by over 0.02 J/m², in 3 of 34 films with an ending or moved ions that keep their phase. The largest gain was 0.09 J/m², or 8% of their mean surface energy. The records give the forms so found, but a film with no such start may have missed as much."], "members": [{"member": "1 × (HF taken up) on each face", "note": "The bare film that its change counts from is only metastable, 0.33 J/m² over one that has left the phase, in r²SCAN+rVV10.", "r²SCAN+rVV10": 208.9, "r²SCAN": 178.1, "PBEsol": 164.0, "LDA": 154.7, "one-shot HSE06": 181.8, "HSE06": 181.1}, {"member": "2 × (HF taken up) on each face", "note": "It lies on another cut of the crystal than the one that breaks the fewest bonds, on which it ended higher or left its phase. Like films may lie on either cut, and a difference between them can be mainly due to that. The bare film that its change counts from lies on another cut of the crystal, so that change includes rearranging the film from one cut to the other. The bare film that its change counts from is only metastable, 0.33 J/m² over one that has left the phase, in r²SCAN+rVV10.", "r²SCAN+rVV10": -227.6, "r²SCAN": -236.2, "PBEsol": -192.6, "LDA": -271.9, "one-shot HSE06": -186.7, "HSE06": -187.4}], "agreement": {"margin": 3.0, "all methods": {"on_each_member's_sign": {"agree": 2, "disagree": 0}, "on_each_pair's_order": {"agree": 1, "disagree": 0}}, "r²SCAN against r²SCAN+rVV10": {"on_each_member's_sign": {"agree": 2, "disagree": 0}, "on_each_pair's_order": {"agree": 1, "disagree": 0}, "mean_difference": -19.7, "mean_absolute_difference_as_percent_of_the_mean_size": 9.0, "mean_absolute_difference_in_changes_between_members_as_percent_of_their_mean_size": 5.1}, "PBEsol against r²SCAN+rVV10": {"on_each_member's_sign": {"agree": 2, "disagree": 0}, "on_each_pair's_order": {"agree": 1, "disagree": 0}, "mean_difference": -4.95, "mean_absolute_difference_as_percent_of_the_mean_size": 18.3, "mean_absolute_difference_in_changes_between_members_as_percent_of_their_mean_size": 18.3}, "LDA against r²SCAN+rVV10": {"on_each_member's_sign": {"agree": 2, "disagree": 0}, "on_each_pair's_order": {"agree": 1, "disagree": 0}, "mean_difference": -49.2, "mean_absolute_difference_as_percent_of_the_mean_size": 22.6, "mean_absolute_difference_in_changes_between_members_as_percent_of_their_mean_size": 2.3}, "one-shot HSE06 against r²SCAN+rVV10": {"on_each_member's_sign": {"agree": 2, "disagree": 0}, "on_each_pair's_order": {"agree": 1, "disagree": 0}, "mean_difference": 6.9, "mean_absolute_difference_as_percent_of_the_mean_size": 15.6, "mean_absolute_difference_in_changes_between_members_as_percent_of_their_mean_size": 15.6}, "HSE06 against r²SCAN+rVV10": {"on_each_member's_sign": {"agree": 2, "disagree": 0}, "on_each_pair's_order": {"agree": 1, "disagree": 0}, "mean_difference": 6.2, "mean_absolute_difference_as_percent_of_the_mean_size": 15.6, "mean_absolute_difference_in_changes_between_members_as_percent_of_their_mean_size": 15.6}}}, {"quantity": "the energy of the change from the bare film, against free HF at 0 K, in eV for each (HF taken up)", "methods_and_checks": ["Single points, in VASP unless another code is named, on r²SCAN+rVV10 structures that the learned potential PET-MAD searched, at 0 K with static nuclei. One-shot HSE06 is HSE06's energy and levels on r²SCAN+rVV10's orbitals, without self-consistency. It hasn't been checked against measurements. A search with twice the effort, from another seed, found a lower form, by over 0.02 J/m², in 3 of 34 films with an ending or moved ions that keep their phase. The largest gain was 0.09 J/m², or 8% of their mean surface energy. The records give the forms so found, but a film with no such start may have missed as much."], "members": [{"member": "1 × (HF taken up) on each face", "note": "The bare film that its change counts from is only metastable, 0.33 J/m² over one that has left the phase, in r²SCAN+rVV10.", "r²SCAN+rVV10": -2.41, "r²SCAN": -2.307, "PBEsol": -2.145, "LDA": -2.486, "one-shot HSE06": -2.167, "HSE06": -2.17}, {"member": "2 × (HF taken up) on each face", "note": "It lies on another cut of the crystal than the one that breaks the fewest bonds, on which it ended higher or left its phase. Like films may lie on either cut, and a difference between them can be mainly due to that. The bare film that its change counts from lies on another cut of the crystal, so that change includes rearranging the film from one cut to the other. The bare film that its change counts from is only metastable, 0.33 J/m² over one that has left the phase, in r²SCAN+rVV10.", "r²SCAN+rVV10": -2.515, "r²SCAN": -2.396, "PBEsol": -2.142, "LDA": -2.523, "one-shot HSE06": -2.189, "HSE06": -2.19}], "agreement": {"margin": 0.03, "all methods": {"on_each_member's_sign": {"agree": 2, "disagree": 0}, "on_each_pair's_order": {"agree": 0, "disagree": 0, "too_close_to_tell": 1}}, "r²SCAN against r²SCAN+rVV10": {"on_each_member's_sign": {"agree": 2, "disagree": 0}, "on_each_pair's_order": {"agree": 1, "disagree": 0}, "mean_difference": 0.111, "mean_absolute_difference_as_percent_of_the_mean_size": 4.5, "mean_absolute_difference_in_changes_between_members_as_percent_of_their_mean_size": 15.2}, "PBEsol against r²SCAN+rVV10": {"on_each_member's_sign": {"agree": 2, "disagree": 0}, "on_each_pair's_order": {"agree": 0, "disagree": 0, "too_close_to_tell": 1}, "mean_difference": 0.319, "mean_absolute_difference_as_percent_of_the_mean_size": 13.0, "mean_absolute_difference_in_changes_between_members_as_percent_of_their_mean_size": 102.9}, "LDA against r²SCAN+rVV10": {"on_each_member's_sign": {"agree": 2, "disagree": 0}, "on_each_pair's_order": {"agree": 1, "disagree": 0}, "mean_difference": -0.042, "mean_absolute_difference_as_percent_of_the_mean_size": 1.7, "mean_absolute_difference_in_changes_between_members_as_percent_of_their_mean_size": 64.8}, "one-shot HSE06 against r²SCAN+rVV10": {"on_each_member's_sign": {"agree": 2, "disagree": 0}, "on_each_pair's_order": {"agree": 0, "disagree": 0, "too_close_to_tell": 1}, "mean_difference": 0.285, "mean_absolute_difference_as_percent_of_the_mean_size": 11.6, "mean_absolute_difference_in_changes_between_members_as_percent_of_their_mean_size": 79.0}, "HSE06 against r²SCAN+rVV10": {"on_each_member's_sign": {"agree": 2, "disagree": 0}, "on_each_pair's_order": {"agree": 0, "disagree": 0, "too_close_to_tell": 1}, "mean_difference": 0.283, "mean_absolute_difference_as_percent_of_the_mean_size": 11.5, "mean_absolute_difference_in_changes_between_members_as_percent_of_their_mean_size": 81.0}}}, {"quantity": "the mean surface energy of its two faces, against free HCl at 0 K, in J/m²", "methods_and_checks": ["Single points, in VASP unless another code is named, on r²SCAN+rVV10 structures that the learned potential PET-MAD searched, at 0 K with static nuclei. One-shot HSE06 is HSE06's energy and levels on r²SCAN+rVV10's orbitals, without self-consistency. It hasn't been checked against measurements. A search with twice the effort, from another seed, found a lower form, by over 0.02 J/m², in 3 of 34 films with an ending or moved ions that keep their phase. The largest gain was 0.09 J/m², or 8% of their mean surface energy. The records give the forms so found, but a film with no such start may have missed as much."], "members": [{"member": "1 × (HCl taken up) on each face", "note": "The bare film that its change counts from is only metastable, 0.33 J/m² over one that has left the phase, in r²SCAN+rVV10.", "r²SCAN+rVV10": 0.812, "r²SCAN": 0.693, "PBEsol": 0.594, "LDA": 0.575, "one-shot HSE06": 0.652, "HSE06": 0.646}, {"member": "2 × (HCl taken up) on each face", "note": "The bare film that its change counts from is only metastable, 0.33 J/m² over one that has left the phase, in r²SCAN+rVV10.", "r²SCAN+rVV10": -0.285, "r²SCAN": -0.261, "PBEsol": -0.286, "LDA": -0.548, "one-shot HSE06": -0.172, "HSE06": -0.177}], "agreement": {"margin": 0.02, "all methods": {"on_each_member's_sign": {"agree": 2, "disagree": 0}, "on_each_pair's_order": {"agree": 1, "disagree": 0}}, "r²SCAN against r²SCAN+rVV10": {"on_each_member's_sign": {"agree": 2, "disagree": 0}, "on_each_pair's_order": {"agree": 1, "disagree": 0}, "mean_difference": -0.0475, "mean_absolute_difference_as_percent_of_the_mean_size": 13.0, "mean_absolute_difference_in_changes_between_members_as_percent_of_their_mean_size": 13.0}, "PBEsol against r²SCAN+rVV10": {"on_each_member's_sign": {"agree": 2, "disagree": 0}, "on_each_pair's_order": {"agree": 1, "disagree": 0}, "mean_difference": -0.11, "mean_absolute_difference_as_percent_of_the_mean_size": 20.0, "mean_absolute_difference_in_changes_between_members_as_percent_of_their_mean_size": 19.8}, "LDA against r²SCAN+rVV10": {"on_each_member's_sign": {"agree": 2, "disagree": 0}, "on_each_pair's_order": {"agree": 1, "disagree": 0}, "mean_difference": -0.25, "mean_absolute_difference_as_percent_of_the_mean_size": 45.6, "mean_absolute_difference_in_changes_between_members_as_percent_of_their_mean_size": 2.4}, "one-shot HSE06 against r²SCAN+rVV10": {"on_each_member's_sign": {"agree": 2, "disagree": 0}, "on_each_pair's_order": {"agree": 1, "disagree": 0}, "mean_difference": -0.0235, "mean_absolute_difference_as_percent_of_the_mean_size": 24.9, "mean_absolute_difference_in_changes_between_members_as_percent_of_their_mean_size": 24.9}, "HSE06 against r²SCAN+rVV10": {"on_each_member's_sign": {"agree": 2, "disagree": 0}, "on_each_pair's_order": {"agree": 1, "disagree": 0}, "mean_difference": -0.029, "mean_absolute_difference_as_percent_of_the_mean_size": 25.0, "mean_absolute_difference_in_changes_between_members_as_percent_of_their_mean_size": 25.0}}}, {"quantity": "the film's energy over the compound's usual crystal, against free HCl at 0 K, in meV per cation", "methods_and_checks": ["Single points, in VASP unless another code is named, on r²SCAN+rVV10 structures that the learned potential PET-MAD searched, at 0 K with static nuclei. One-shot HSE06 is HSE06's energy and levels on r²SCAN+rVV10's orbitals, without self-consistency. It hasn't been checked against measurements. A search with twice the effort, from another seed, found a lower form, by over 0.02 J/m², in 3 of 34 films with an ending or moved ions that keep their phase. The largest gain was 0.09 J/m², or 8% of their mean surface energy. The records give the forms so found, but a film with no such start may have missed as much."], "members": [{"member": "1 × (HCl taken up) on each face", "note": "The bare film that its change counts from is only metastable, 0.33 J/m² over one that has left the phase, in r²SCAN+rVV10.", "r²SCAN+rVV10": 247.0, "r²SCAN": 232.6, "PBEsol": 206.4, "LDA": 186.6, "one-shot HSE06": 235.9, "HSE06": 235.1}, {"member": "2 × (HCl taken up) on each face", "note": "The bare film that its change counts from is only metastable, 0.33 J/m² over one that has left the phase, in r²SCAN+rVV10.", "r²SCAN+rVV10": -58.4, "r²SCAN": -32.8, "PBEsol": -38.7, "LDA": -126.2, "one-shot HSE06": 6.6, "HSE06": 5.9}], "agreement": {"margin": 3.0, "all methods": {"on_each_member's_sign": {"agree": 1, "disagree": 1}, "on_each_pair's_order": {"agree": 1, "disagree": 0}}, "r²SCAN against r²SCAN+rVV10": {"on_each_member's_sign": {"agree": 2, "disagree": 0}, "on_each_pair's_order": {"agree": 1, "disagree": 0}, "mean_difference": 5.6, "mean_absolute_difference_as_percent_of_the_mean_size": 13.1, "mean_absolute_difference_in_changes_between_members_as_percent_of_their_mean_size": 13.1}, "PBEsol against r²SCAN+rVV10": {"on_each_member's_sign": {"agree": 2, "disagree": 0}, "on_each_pair's_order": {"agree": 1, "disagree": 0}, "mean_difference": -10.4, "mean_absolute_difference_as_percent_of_the_mean_size": 19.7, "mean_absolute_difference_in_changes_between_members_as_percent_of_their_mean_size": 19.7}, "LDA against r²SCAN+rVV10": {"on_each_member's_sign": {"agree": 2, "disagree": 0}, "on_each_pair's_order": {"agree": 1, "disagree": 0}, "mean_difference": -64.1, "mean_absolute_difference_as_percent_of_the_mean_size": 42.0, "mean_absolute_difference_in_changes_between_members_as_percent_of_their_mean_size": 2.4}, "one-shot HSE06 against r²SCAN+rVV10": {"on_each_member's_sign": {"agree": 1, "disagree": 1}, "on_each_pair's_order": {"agree": 1, "disagree": 0}, "mean_difference": 27.0, "mean_absolute_difference_as_percent_of_the_mean_size": 24.9, "mean_absolute_difference_in_changes_between_members_as_percent_of_their_mean_size": 24.9}, "HSE06 against r²SCAN+rVV10": {"on_each_member's_sign": {"agree": 1, "disagree": 1}, "on_each_pair's_order": {"agree": 1, "disagree": 0}, "mean_difference": 26.2, "mean_absolute_difference_as_percent_of_the_mean_size": 25.0, "mean_absolute_difference_in_changes_between_members_as_percent_of_their_mean_size": 25.0}}}, {"quantity": "the energy of the change from the bare film, against free HCl at 0 K, in eV for each (HCl taken up)", "methods_and_checks": ["Single points, in VASP unless another code is named, on r²SCAN+rVV10 structures that the learned potential PET-MAD searched, at 0 K with static nuclei. One-shot HSE06 is HSE06's energy and levels on r²SCAN+rVV10's orbitals, without self-consistency. It hasn't been checked against measurements. A search with twice the effort, from another seed, found a lower form, by over 0.02 J/m², in 3 of 34 films with an ending or moved ions that keep their phase. The largest gain was 0.09 J/m², or 8% of their mean surface energy. The records give the forms so found, but a film with no such start may have missed as much."], "members": [{"member": "1 × (HCl taken up) on each face", "note": "The bare film that its change counts from is only metastable, 0.33 J/m² over one that has left the phase, in r²SCAN+rVV10.", "r²SCAN+rVV10": -2.182, "r²SCAN": -1.98, "PBEsol": -1.89, "LDA": -2.295, "one-shot HSE06": -1.843, "HSE06": -1.846}, {"member": "2 × (HCl taken up) on each face", "note": "The bare film that its change counts from is only metastable, 0.33 J/m² over one that has left the phase, in r²SCAN+rVV10.", "r²SCAN+rVV10": -2.007, "r²SCAN": -1.786, "PBEsol": -1.68, "LDA": -2.086, "one-shot HSE06": -1.609, "HSE06": -1.611}], "agreement": {"margin": 0.03, "all methods": {"on_each_member's_sign": {"agree": 2, "disagree": 0}, "on_each_pair's_order": {"agree": 1, "disagree": 0}}, "r²SCAN against r²SCAN+rVV10": {"on_each_member's_sign": {"agree": 2, "disagree": 0}, "on_each_pair's_order": {"agree": 1, "disagree": 0}, "mean_difference": 0.212, "mean_absolute_difference_as_percent_of_the_mean_size": 10.1, "mean_absolute_difference_in_changes_between_members_as_percent_of_their_mean_size": 10.9}, "PBEsol against r²SCAN+rVV10": {"on_each_member's_sign": {"agree": 2, "disagree": 0}, "on_each_pair's_order": {"agree": 1, "disagree": 0}, "mean_difference": 0.31, "mean_absolute_difference_as_percent_of_the_mean_size": 14.8, "mean_absolute_difference_in_changes_between_members_as_percent_of_their_mean_size": 20.0}, "LDA against r²SCAN+rVV10": {"on_each_member's_sign": {"agree": 2, "disagree": 0}, "on_each_pair's_order": {"agree": 1, "disagree": 0}, "mean_difference": -0.096, "mean_absolute_difference_as_percent_of_the_mean_size": 4.6, "mean_absolute_difference_in_changes_between_members_as_percent_of_their_mean_size": 19.4}, "one-shot HSE06 against r²SCAN+rVV10": {"on_each_member's_sign": {"agree": 2, "disagree": 0}, "on_each_pair's_order": {"agree": 1, "disagree": 0}, "mean_difference": 0.369, "mean_absolute_difference_as_percent_of_the_mean_size": 17.6, "mean_absolute_difference_in_changes_between_members_as_percent_of_their_mean_size": 33.7}, "HSE06 against r²SCAN+rVV10": {"on_each_member's_sign": {"agree": 2, "disagree": 0}, "on_each_pair's_order": {"agree": 1, "disagree": 0}, "mean_difference": 0.366, "mean_absolute_difference_as_percent_of_the_mean_size": 17.5, "mean_absolute_difference_in_changes_between_members_as_percent_of_their_mean_size": 34.3}}}, {"quantity": "the mean surface energy of its two faces, against free NH3 at 0 K, in J/m²", "methods_and_checks": ["Single points, in VASP unless another code is named, on r²SCAN+rVV10 structures that the learned potential PET-MAD searched, at 0 K with static nuclei. One-shot HSE06 is HSE06's energy and levels on r²SCAN+rVV10's orbitals, without self-consistency. r²SCAN+rVV10's adsorption energies of water, with no vibrations, against 10 heats measured on oxides' powders: 39% off on average (our mark is 25%), and 10 are too large in size; the changes between them are 59% off (mark 50%), and 26 of 33 go the right way. This missed our marks. r²SCAN+rVV10's adsorption energies of water and ammonia, with no vibrations, against 6 from thermal desorption off single faces of TiO2 and MgO: 24% off on average (our mark is 25%), and 5 are too large in size; the changes between them are 40% off (mark 50%), and 6 of 6 go the right way. This met our marks. r²SCAN+rVV10's surface energies with water, against 7 measured on powders: 62% off on average (our mark is 25%), and 0 are too large in size; the changes between them are 92% off (mark 50%), and 13 of 17 go the right way. This missed our marks. A search with twice the effort, from another seed, found a lower form, by over 0.02 J/m², in 3 of 34 films with an ending or moved ions that keep their phase. The largest gain was 0.09 J/m², or 8% of their mean surface energy. The records give the forms so found, but a film with no such start may have missed as much."], "members": [{"member": "1 × (NH3 taken up) on each face", "note": "The bare film that its change counts from is only metastable, 0.33 J/m² over one that has left the phase, in r²SCAN+rVV10.", "r²SCAN+rVV10": 1.167, "r²SCAN": 1.028, "PBEsol": 0.875, "LDA": 0.88, "one-shot HSE06": 0.986, "HSE06": 0.981}, {"member": "2 × (NH3 taken up) on each face", "note": "The first empty level of the film lies so near the vacuum's that it may be a state of the vacuum. The bare film that its change counts from is only metastable, 0.33 J/m² over one that has left the phase, in r²SCAN+rVV10.", "r²SCAN+rVV10": 0.494, "r²SCAN": 0.485, "PBEsol": 0.327, "LDA": 0.047, "one-shot HSE06": 0.589, "HSE06": 0.582}], "agreement": {"margin": 0.02, "all methods": {"on_each_member's_sign": {"agree": 2, "disagree": 0}, "on_each_pair's_order": {"agree": 1, "disagree": 0}}, "r²SCAN against r²SCAN+rVV10": {"on_each_member's_sign": {"agree": 2, "disagree": 0}, "on_each_pair's_order": {"agree": 1, "disagree": 0}, "mean_difference": -0.074, "mean_absolute_difference_as_percent_of_the_mean_size": 8.9, "mean_absolute_difference_in_changes_between_members_as_percent_of_their_mean_size": 19.3}, "PBEsol against r²SCAN+rVV10": {"on_each_member's_sign": {"agree": 2, "disagree": 0}, "on_each_pair's_order": {"agree": 1, "disagree": 0}, "mean_difference": -0.23, "mean_absolute_difference_as_percent_of_the_mean_size": 27.6, "mean_absolute_difference_in_changes_between_members_as_percent_of_their_mean_size": 18.6}, "LDA against r²SCAN+rVV10": {"on_each_member's_sign": {"agree": 2, "disagree": 0}, "on_each_pair's_order": {"agree": 1, "disagree": 0}, "mean_difference": -0.367, "mean_absolute_difference_as_percent_of_the_mean_size": 44.2, "mean_absolute_difference_in_changes_between_members_as_percent_of_their_mean_size": 23.8}, "one-shot HSE06 against r²SCAN+rVV10": {"on_each_member's_sign": {"agree": 2, "disagree": 0}, "on_each_pair's_order": {"agree": 1, "disagree": 0}, "mean_difference": -0.043, "mean_absolute_difference_as_percent_of_the_mean_size": 16.6, "mean_absolute_difference_in_changes_between_members_as_percent_of_their_mean_size": 41.0}, "HSE06 against r²SCAN+rVV10": {"on_each_member's_sign": {"agree": 2, "disagree": 0}, "on_each_pair's_order": {"agree": 1, "disagree": 0}, "mean_difference": -0.049, "mean_absolute_difference_as_percent_of_the_mean_size": 16.5, "mean_absolute_difference_in_changes_between_members_as_percent_of_their_mean_size": 40.7}}}, {"quantity": "the film's energy over the compound's usual crystal, against free NH3 at 0 K, in meV per cation", "methods_and_checks": ["Single points, in VASP unless another code is named, on r²SCAN+rVV10 structures that the learned potential PET-MAD searched, at 0 K with static nuclei. One-shot HSE06 is HSE06's energy and levels on r²SCAN+rVV10's orbitals, without self-consistency. r²SCAN+rVV10's adsorption energies of water, with no vibrations, against 10 heats measured on oxides' powders: 39% off on average (our mark is 25%), and 10 are too large in size; the changes between them are 59% off (mark 50%), and 26 of 33 go the right way. This missed our marks. r²SCAN+rVV10's adsorption energies of water and ammonia, with no vibrations, against 6 from thermal desorption off single faces of TiO2 and MgO: 24% off on average (our mark is 25%), and 5 are too large in size; the changes between them are 40% off (mark 50%), and 6 of 6 go the right way. This met our marks. r²SCAN+rVV10's surface energies with water, against 7 measured on powders: 62% off on average (our mark is 25%), and 0 are too large in size; the changes between them are 92% off (mark 50%), and 13 of 17 go the right way. This missed our marks. A search with twice the effort, from another seed, found a lower form, by over 0.02 J/m², in 3 of 34 films with an ending or moved ions that keep their phase. The largest gain was 0.09 J/m², or 8% of their mean surface energy. The records give the forms so found, but a film with no such start may have missed as much."], "members": [{"member": "1 × (NH3 taken up) on each face", "note": "The bare film that its change counts from is only metastable, 0.33 J/m² over one that has left the phase, in r²SCAN+rVV10.", "r²SCAN+rVV10": 345.9, "r²SCAN": 326.0, "PBEsol": 284.7, "LDA": 271.5, "one-shot HSE06": 329.1, "HSE06": 328.2}, {"member": "2 × (NH3 taken up) on each face", "note": "The first empty level of the film lies so near the vacuum's that it may be a state of the vacuum. The bare film that its change counts from is only metastable, 0.33 J/m² over one that has left the phase, in r²SCAN+rVV10.", "r²SCAN+rVV10": 158.5, "r²SCAN": 174.8, "PBEsol": 132.2, "LDA": 39.5, "one-shot HSE06": 218.6, "HSE06": 217.1}], "agreement": {"margin": 3.0, "all methods": {"on_each_member's_sign": {"agree": 2, "disagree": 0}, "on_each_pair's_order": {"agree": 1, "disagree": 0}}, "r²SCAN against r²SCAN+rVV10": {"on_each_member's_sign": {"agree": 2, "disagree": 0}, "on_each_pair's_order": {"agree": 1, "disagree": 0}, "mean_difference": -1.8, "mean_absolute_difference_as_percent_of_the_mean_size": 7.2, "mean_absolute_difference_in_changes_between_members_as_percent_of_their_mean_size": 19.3}, "PBEsol against r²SCAN+rVV10": {"on_each_member's_sign": {"agree": 2, "disagree": 0}, "on_each_pair's_order": {"agree": 1, "disagree": 0}, "mean_difference": -43.8, "mean_absolute_difference_as_percent_of_the_mean_size": 17.3, "mean_absolute_difference_in_changes_between_members_as_percent_of_their_mean_size": 18.6}, "LDA against r²SCAN+rVV10": {"on_each_member's_sign": {"agree": 2, "disagree": 0}, "on_each_pair's_order": {"agree": 1, "disagree": 0}, "mean_difference": -96.7, "mean_absolute_difference_as_percent_of_the_mean_size": 38.3, "mean_absolute_difference_in_changes_between_members_as_percent_of_their_mean_size": 23.8}, "one-shot HSE06 against r²SCAN+rVV10": {"on_each_member's_sign": {"agree": 2, "disagree": 0}, "on_each_pair's_order": {"agree": 1, "disagree": 0}, "mean_difference": 21.7, "mean_absolute_difference_as_percent_of_the_mean_size": 15.2, "mean_absolute_difference_in_changes_between_members_as_percent_of_their_mean_size": 41.0}, "HSE06 against r²SCAN+rVV10": {"on_each_member's_sign": {"agree": 2, "disagree": 0}, "on_each_pair's_order": {"agree": 1, "disagree": 0}, "mean_difference": 20.5, "mean_absolute_difference_as_percent_of_the_mean_size": 15.1, "mean_absolute_difference_in_changes_between_members_as_percent_of_their_mean_size": 40.7}}}, {"quantity": "the energy of the change from the bare film, against free NH3 at 0 K, in eV for each (NH3 taken up)", "methods_and_checks": ["Single points, in VASP unless another code is named, on r²SCAN+rVV10 structures that the learned potential PET-MAD searched, at 0 K with static nuclei. One-shot HSE06 is HSE06's energy and levels on r²SCAN+rVV10's orbitals, without self-consistency. r²SCAN+rVV10's adsorption energies of water, with no vibrations, against 10 heats measured on oxides' powders: 39% off on average (our mark is 25%), and 10 are too large in size; the changes between them are 59% off (mark 50%), and 26 of 33 go the right way. This missed our marks. r²SCAN+rVV10's adsorption energies of water and ammonia, with no vibrations, against 6 from thermal desorption off single faces of TiO2 and MgO: 24% off on average (our mark is 25%), and 5 are too large in size; the changes between them are 40% off (mark 50%), and 6 of 6 go the right way. This met our marks. r²SCAN+rVV10's surface energies with water, against 7 measured on powders: 62% off on average (our mark is 25%), and 0 are too large in size; the changes between them are 92% off (mark 50%), and 13 of 17 go the right way. This missed our marks. A search with twice the effort, from another seed, found a lower form, by over 0.02 J/m², in 3 of 34 films with an ending or moved ions that keep their phase. The largest gain was 0.09 J/m², or 8% of their mean surface energy. The records give the forms so found, but a film with no such start may have missed as much."], "members": [{"member": "1 × (NH3 taken up) on each face", "note": "The bare film that its change counts from is only metastable, 0.33 J/m² over one that has left the phase, in r²SCAN+rVV10.", "r²SCAN+rVV10": -1.588, "r²SCAN": -1.42, "PBEsol": -1.421, "LDA": -1.785, "one-shot HSE06": -1.284, "HSE06": -1.288}, {"member": "2 × (NH3 taken up) on each face", "note": "The first empty level of the film lies so near the vacuum's that it may be a state of the vacuum. The bare film that its change counts from is only metastable, 0.33 J/m² over one that has left the phase, in r²SCAN+rVV10.", "r²SCAN+rVV10": -1.356, "r²SCAN": -1.164, "PBEsol": -1.168, "LDA": -1.589, "one-shot HSE06": -0.974, "HSE06": -0.977}], "agreement": {"margin": 0.03, "all methods": {"on_each_member's_sign": {"agree": 2, "disagree": 0}, "on_each_pair's_order": {"agree": 1, "disagree": 0}}, "r²SCAN against r²SCAN+rVV10": {"on_each_member's_sign": {"agree": 2, "disagree": 0}, "on_each_pair's_order": {"agree": 1, "disagree": 0}, "mean_difference": 0.18, "mean_absolute_difference_as_percent_of_the_mean_size": 12.2, "mean_absolute_difference_in_changes_between_members_as_percent_of_their_mean_size": 10.3}, "PBEsol against r²SCAN+rVV10": {"on_each_member's_sign": {"agree": 2, "disagree": 0}, "on_each_pair's_order": {"agree": 1, "disagree": 0}, "mean_difference": 0.178, "mean_absolute_difference_as_percent_of_the_mean_size": 12.1, "mean_absolute_difference_in_changes_between_members_as_percent_of_their_mean_size": 9.1}, "LDA against r²SCAN+rVV10": {"on_each_member's_sign": {"agree": 2, "disagree": 0}, "on_each_pair's_order": {"agree": 1, "disagree": 0}, "mean_difference": -0.215, "mean_absolute_difference_as_percent_of_the_mean_size": 14.6, "mean_absolute_difference_in_changes_between_members_as_percent_of_their_mean_size": 15.5}, "one-shot HSE06 against r²SCAN+rVV10": {"on_each_member's_sign": {"agree": 2, "disagree": 0}, "on_each_pair's_order": {"agree": 1, "disagree": 0}, "mean_difference": 0.343, "mean_absolute_difference_as_percent_of_the_mean_size": 23.3, "mean_absolute_difference_in_changes_between_members_as_percent_of_their_mean_size": 33.6}, "HSE06 against r²SCAN+rVV10": {"on_each_member's_sign": {"agree": 2, "disagree": 0}, "on_each_pair's_order": {"agree": 1, "disagree": 0}, "mean_difference": 0.34, "mean_absolute_difference_as_percent_of_the_mean_size": 23.1, "mean_absolute_difference_in_changes_between_members_as_percent_of_their_mean_size": 34.1}}}, {"quantity": "the mean surface energy of its two faces, against free HF and H2O at 0 K, in J/m²", "methods_and_checks": ["Single points, in VASP unless another code is named, on r²SCAN+rVV10 structures that the learned potential PET-MAD searched, at 0 K with static nuclei. One-shot HSE06 is HSE06's energy and levels on r²SCAN+rVV10's orbitals, without self-consistency. It hasn't been checked against measurements. A search with twice the effort, from another seed, found a lower form, by over 0.02 J/m², in 3 of 34 films with an ending or moved ions that keep their phase. The largest gain was 0.09 J/m², or 8% of their mean surface energy. The records give the forms so found, but a film with no such start may have missed as much."], "members": [{"member": "1 × (O replaced by 2 F) on each face", "note": "The bare film that its change counts from is only metastable, 0.33 J/m² over one that has left the phase, in r²SCAN+rVV10.", "r²SCAN+rVV10": 0.525, "r²SCAN": 0.323, "PBEsol": 0.34, "LDA": 0.422, "one-shot HSE06": 0.308, "HSE06": 0.303}, {"member": "2 × (O replaced by 2 F) on each face", "note": "It lies on another cut of the crystal than the one that breaks the fewest bonds, on which it ended higher or left its phase. Like films may lie on either cut, and a difference between them can be mainly due to that. The bare film that its change counts from lies on another cut of the crystal, so that change includes rearranging the film from one cut to the other. The bare film that its change counts from is only metastable, 0.33 J/m² over one that has left the phase, in r²SCAN+rVV10.", "r²SCAN+rVV10": -1.278, "r²SCAN": -1.422, "PBEsol": -1.178, "LDA": -1.335, "one-shot HSE06": -1.286, "HSE06": -1.292}], "agreement": {"margin": 0.02, "all methods": {"on_each_member's_sign": {"agree": 2, "disagree": 0}, "on_each_pair's_order": {"agree": 1, "disagree": 0}}, "r²SCAN against r²SCAN+rVV10": {"on_each_member's_sign": {"agree": 2, "disagree": 0}, "on_each_pair's_order": {"agree": 1, "disagree": 0}, "mean_difference": -0.173, "mean_absolute_difference_as_percent_of_the_mean_size": 19.2, "mean_absolute_difference_in_changes_between_members_as_percent_of_their_mean_size": 3.2}, "PBEsol against r²SCAN+rVV10": {"on_each_member's_sign": {"agree": 2, "disagree": 0}, "on_each_pair's_order": {"agree": 1, "disagree": 0}, "mean_difference": -0.0425, "mean_absolute_difference_as_percent_of_the_mean_size": 15.8, "mean_absolute_difference_in_changes_between_members_as_percent_of_their_mean_size": 15.8}, "LDA against r²SCAN+rVV10": {"on_each_member's_sign": {"agree": 2, "disagree": 0}, "on_each_pair's_order": {"agree": 1, "disagree": 0}, "mean_difference": -0.08, "mean_absolute_difference_as_percent_of_the_mean_size": 8.9, "mean_absolute_difference_in_changes_between_members_as_percent_of_their_mean_size": 2.6}, "one-shot HSE06 against r²SCAN+rVV10": {"on_each_member's_sign": {"agree": 2, "disagree": 0}, "on_each_pair's_order": {"agree": 1, "disagree": 0}, "mean_difference": -0.113, "mean_absolute_difference_as_percent_of_the_mean_size": 12.5, "mean_absolute_difference_in_changes_between_members_as_percent_of_their_mean_size": 11.6}, "HSE06 against r²SCAN+rVV10": {"on_each_member's_sign": {"agree": 2, "disagree": 0}, "on_each_pair's_order": {"agree": 1, "disagree": 0}, "mean_difference": -0.118, "mean_absolute_difference_as_percent_of_the_mean_size": 13.1, "mean_absolute_difference_in_changes_between_members_as_percent_of_their_mean_size": 11.5}}}, {"quantity": "the film's energy over the compound's usual crystal, against free HF and H2O at 0 K, in meV per cation", "methods_and_checks": ["Single points, in VASP unless another code is named, on r²SCAN+rVV10 structures that the learned potential PET-MAD searched, at 0 K with static nuclei. One-shot HSE06 is HSE06's energy and levels on r²SCAN+rVV10's orbitals, without self-consistency. It hasn't been checked against measurements. A search with twice the effort, from another seed, found a lower form, by over 0.02 J/m², in 3 of 34 films with an ending or moved ions that keep their phase. The largest gain was 0.09 J/m², or 8% of their mean surface energy. The records give the forms so found, but a film with no such start may have missed as much."], "members": [{"member": "1 × (O replaced by 2 F) on each face", "note": "The bare film that its change counts from is only metastable, 0.33 J/m² over one that has left the phase, in r²SCAN+rVV10.", "r²SCAN+rVV10": 167.2, "r²SCAN": 129.7, "PBEsol": 135.8, "LDA": 143.8, "one-shot HSE06": 140.1, "HSE06": 139.4}, {"member": "2 × (O replaced by 2 F) on each face", "note": "It lies on another cut of the crystal than the one that breaks the fewest bonds, on which it ended higher or left its phase. Like films may lie on either cut, and a difference between them can be mainly due to that. The bare film that its change counts from lies on another cut of the crystal, so that change includes rearranging the film from one cut to the other. The bare film that its change counts from is only metastable, 0.33 J/m² over one that has left the phase, in r²SCAN+rVV10.", "r²SCAN+rVV10": -334.8, "r²SCAN": -356.2, "PBEsol": -286.9, "LDA": -345.3, "one-shot HSE06": -303.6, "HSE06": -304.5}], "agreement": {"margin": 3.0, "all methods": {"on_each_member's_sign": {"agree": 2, "disagree": 0}, "on_each_pair's_order": {"agree": 1, "disagree": 0}}, "r²SCAN against r²SCAN+rVV10": {"on_each_member's_sign": {"agree": 2, "disagree": 0}, "on_each_pair's_order": {"agree": 1, "disagree": 0}, "mean_difference": -29.4, "mean_absolute_difference_as_percent_of_the_mean_size": 11.7, "mean_absolute_difference_in_changes_between_members_as_percent_of_their_mean_size": 3.2}, "PBEsol against r²SCAN+rVV10": {"on_each_member's_sign": {"agree": 2, "disagree": 0}, "on_each_pair's_order": {"agree": 1, "disagree": 0}, "mean_difference": 8.25, "mean_absolute_difference_as_percent_of_the_mean_size": 15.8, "mean_absolute_difference_in_changes_between_members_as_percent_of_their_mean_size": 15.8}, "LDA against r²SCAN+rVV10": {"on_each_member's_sign": {"agree": 2, "disagree": 0}, "on_each_pair's_order": {"agree": 1, "disagree": 0}, "mean_difference": -16.9, "mean_absolute_difference_as_percent_of_the_mean_size": 6.8, "mean_absolute_difference_in_changes_between_members_as_percent_of_their_mean_size": 2.6}, "one-shot HSE06 against r²SCAN+rVV10": {"on_each_member's_sign": {"agree": 2, "disagree": 0}, "on_each_pair's_order": {"agree": 1, "disagree": 0}, "mean_difference": 2.05, "mean_absolute_difference_as_percent_of_the_mean_size": 11.6, "mean_absolute_difference_in_changes_between_members_as_percent_of_their_mean_size": 11.6}, "HSE06 against r²SCAN+rVV10": {"on_each_member's_sign": {"agree": 2, "disagree": 0}, "on_each_pair's_order": {"agree": 1, "disagree": 0}, "mean_difference": 1.25, "mean_absolute_difference_as_percent_of_the_mean_size": 11.6, "mean_absolute_difference_in_changes_between_members_as_percent_of_their_mean_size": 11.6}}}, {"quantity": "the energy of the change from the bare film, against free HF and H2O at 0 K, in eV for each (O replaced by 2 F)", "methods_and_checks": ["Single points, in VASP unless another code is named, on r²SCAN+rVV10 structures that the learned potential PET-MAD searched, at 0 K with static nuclei. One-shot HSE06 is HSE06's energy and levels on r²SCAN+rVV10's orbitals, without self-consistency. It hasn't been checked against measurements. A search with twice the effort, from another seed, found a lower form, by over 0.02 J/m², in 3 of 34 films with an ending or moved ions that keep their phase. The largest gain was 0.09 J/m², or 8% of their mean surface energy. The records give the forms so found, but a film with no such start may have missed as much."], "members": [{"member": "1 × (O replaced by 2 F) on each face", "note": "The bare film that its change counts from is only metastable, 0.33 J/m² over one that has left the phase, in r²SCAN+rVV10.", "r²SCAN+rVV10": -2.661, "r²SCAN": -2.597, "PBEsol": -2.314, "LDA": -2.552, "one-shot HSE06": -2.418, "HSE06": -2.42}, {"member": "2 × (O replaced by 2 F) on each face", "note": "It lies on another cut of the crystal than the one that breaks the fewest bonds, on which it ended higher or left its phase. Like films may lie on either cut, and a difference between them can be mainly due to that. The bare film that its change counts from lies on another cut of the crystal, so that change includes rearranging the film from one cut to the other. The bare film that its change counts from is only metastable, 0.33 J/m² over one that has left the phase, in r²SCAN+rVV10.", "r²SCAN+rVV10": -2.836, "r²SCAN": -2.756, "PBEsol": -2.425, "LDA": -2.743, "one-shot HSE06": -2.54, "HSE06": -2.542}], "agreement": {"margin": 0.03, "all methods": {"on_each_member's_sign": {"agree": 2, "disagree": 0}, "on_each_pair's_order": {"agree": 1, "disagree": 0}}, "r²SCAN against r²SCAN+rVV10": {"on_each_member's_sign": {"agree": 2, "disagree": 0}, "on_each_pair's_order": {"agree": 1, "disagree": 0}, "mean_difference": 0.072, "mean_absolute_difference_as_percent_of_the_mean_size": 2.6, "mean_absolute_difference_in_changes_between_members_as_percent_of_their_mean_size": 9.1}, "PBEsol against r²SCAN+rVV10": {"on_each_member's_sign": {"agree": 2, "disagree": 0}, "on_each_pair's_order": {"agree": 1, "disagree": 0}, "mean_difference": 0.379, "mean_absolute_difference_as_percent_of_the_mean_size": 13.8, "mean_absolute_difference_in_changes_between_members_as_percent_of_their_mean_size": 36.6}, "LDA against r²SCAN+rVV10": {"on_each_member's_sign": {"agree": 2, "disagree": 0}, "on_each_pair's_order": {"agree": 1, "disagree": 0}, "mean_difference": 0.101, "mean_absolute_difference_as_percent_of_the_mean_size": 3.7, "mean_absolute_difference_in_changes_between_members_as_percent_of_their_mean_size": 9.1}, "one-shot HSE06 against r²SCAN+rVV10": {"on_each_member's_sign": {"agree": 2, "disagree": 0}, "on_each_pair's_order": {"agree": 1, "disagree": 0}, "mean_difference": 0.269, "mean_absolute_difference_as_percent_of_the_mean_size": 9.8, "mean_absolute_difference_in_changes_between_members_as_percent_of_their_mean_size": 30.3}, "HSE06 against r²SCAN+rVV10": {"on_each_member's_sign": {"agree": 2, "disagree": 0}, "on_each_pair's_order": {"agree": 1, "disagree": 0}, "mean_difference": 0.268, "mean_absolute_difference_as_percent_of_the_mean_size": 9.7, "mean_absolute_difference_in_changes_between_members_as_percent_of_their_mean_size": 30.3}}}, {"quantity": "the mean surface energy of its two faces, against free NH3 and H2O at 0 K, in J/m²", "methods_and_checks": ["Single points, in VASP unless another code is named, on r²SCAN+rVV10 structures that the learned potential PET-MAD searched, at 0 K with static nuclei. One-shot HSE06 is HSE06's energy and levels on r²SCAN+rVV10's orbitals, without self-consistency. It hasn't been checked against measurements. A search with twice the effort, from another seed, found a lower form, by over 0.02 J/m², in 3 of 34 films with an ending or moved ions that keep their phase. The largest gain was 0.09 J/m², or 8% of their mean surface energy. The records give the forms so found, but a film with no such start may have missed as much."], "members": [{"member": "1 × (O replaced by NH) on each face", "note": "The bare film that its change counts from is only metastable, 0.33 J/m² over one that has left the phase, in r²SCAN+rVV10.", "r²SCAN+rVV10": 2.872, "r²SCAN": 2.623, "PBEsol": 2.525, "LDA": 2.828, "one-shot HSE06": 2.471, "HSE06": 2.472}, {"member": "2 × (O replaced by NH) on each face", "note": "The bare film that its change counts from is only metastable, 0.33 J/m² over one that has left the phase, in r²SCAN+rVV10.", "r²SCAN+rVV10": 3.223, "r²SCAN": 3.019, "PBEsol": 2.684, "LDA": 2.878, "one-shot HSE06": 2.761, "HSE06": 2.758}, {"member": "1 × (3 O replaced by 2 N) on each face", "note": "The bare film that its change counts from is only metastable, 0.33 J/m² over one that has left the phase, in r²SCAN+rVV10.", "r²SCAN+rVV10": 5.139, "r²SCAN": 4.851, "PBEsol": 4.362, "LDA": 4.796, "one-shot HSE06": 4.444, "HSE06": 4.445}], "agreement": {"margin": 0.02, "all methods": {"on_each_member's_sign": {"agree": 3, "disagree": 0}, "on_each_pair's_order": {"agree": 3, "disagree": 0}}, "r²SCAN against r²SCAN+rVV10": {"on_each_member's_sign": {"agree": 3, "disagree": 0}, "on_each_pair's_order": {"agree": 3, "disagree": 0}, "mean_difference": -0.247, "mean_absolute_difference_as_percent_of_the_mean_size": 6.6, "mean_absolute_difference_in_changes_between_members_as_percent_of_their_mean_size": 3.7}, "PBEsol against r²SCAN+rVV10": {"on_each_member's_sign": {"agree": 3, "disagree": 0}, "on_each_pair's_order": {"agree": 3, "disagree": 0}, "mean_difference": -0.554, "mean_absolute_difference_as_percent_of_the_mean_size": 14.8, "mean_absolute_difference_in_changes_between_members_as_percent_of_their_mean_size": 19.0}, "LDA against r²SCAN+rVV10": {"on_each_member's_sign": {"agree": 3, "disagree": 0}, "on_each_pair's_order": {"agree": 3, "disagree": 0}, "mean_difference": -0.244, "mean_absolute_difference_as_percent_of_the_mean_size": 6.5, "mean_absolute_difference_in_changes_between_members_as_percent_of_their_mean_size": 13.3}, "one-shot HSE06 against r²SCAN+rVV10": {"on_each_member's_sign": {"agree": 3, "disagree": 0}, "on_each_pair's_order": {"agree": 3, "disagree": 0}, "mean_difference": -0.519, "mean_absolute_difference_as_percent_of_the_mean_size": 13.9, "mean_absolute_difference_in_changes_between_members_as_percent_of_their_mean_size": 13.0}, "HSE06 against r²SCAN+rVV10": {"on_each_member's_sign": {"agree": 3, "disagree": 0}, "on_each_pair's_order": {"agree": 3, "disagree": 0}, "mean_difference": -0.52, "mean_absolute_difference_as_percent_of_the_mean_size": 13.9, "mean_absolute_difference_in_changes_between_members_as_percent_of_their_mean_size": 13.0}}}, {"quantity": "the film's energy over the compound's usual crystal, against free NH3 and H2O at 0 K, in meV per cation", "methods_and_checks": ["Single points, in VASP unless another code is named, on r²SCAN+rVV10 structures that the learned potential PET-MAD searched, at 0 K with static nuclei. One-shot HSE06 is HSE06's energy and levels on r²SCAN+rVV10's orbitals, without self-consistency. It hasn't been checked against measurements. A search with twice the effort, from another seed, found a lower form, by over 0.02 J/m², in 3 of 34 films with an ending or moved ions that keep their phase. The largest gain was 0.09 J/m², or 8% of their mean surface energy. The records give the forms so found, but a film with no such start may have missed as much."], "members": [{"member": "1 × (O replaced by NH) on each face", "note": "The bare film that its change counts from is only metastable, 0.33 J/m² over one that has left the phase, in r²SCAN+rVV10.", "r²SCAN+rVV10": 820.7, "r²SCAN": 770.0, "PBEsol": 744.1, "LDA": 813.7, "one-shot HSE06": 742.5, "HSE06": 743.4}, {"member": "2 × (O replaced by NH) on each face", "note": "The bare film that its change counts from is only metastable, 0.33 J/m² over one that has left the phase, in r²SCAN+rVV10.", "r²SCAN+rVV10": 918.3, "r²SCAN": 880.2, "PBEsol": 788.3, "LDA": 827.7, "one-shot HSE06": 823.0, "HSE06": 823.0}, {"member": "1 × (3 O replaced by 2 N) on each face", "note": "The bare film that its change counts from is only metastable, 0.33 J/m² over one that has left the phase, in r²SCAN+rVV10.", "r²SCAN+rVV10": 1451.6, "r²SCAN": 1390.3, "PBEsol": 1255.4, "LDA": 1361.7, "one-shot HSE06": 1291.8, "HSE06": 1292.7}], "agreement": {"margin": 3.0, "all methods": {"on_each_member's_sign": {"agree": 3, "disagree": 0}, "on_each_pair's_order": {"agree": 3, "disagree": 0}}, "r²SCAN against r²SCAN+rVV10": {"on_each_member's_sign": {"agree": 3, "disagree": 0}, "on_each_pair's_order": {"agree": 3, "disagree": 0}, "mean_difference": -50.0, "mean_absolute_difference_as_percent_of_the_mean_size": 4.7, "mean_absolute_difference_in_changes_between_members_as_percent_of_their_mean_size": 3.7}, "PBEsol against r²SCAN+rVV10": {"on_each_member's_sign": {"agree": 3, "disagree": 0}, "on_each_pair's_order": {"agree": 3, "disagree": 0}, "mean_difference": -134.0, "mean_absolute_difference_as_percent_of_the_mean_size": 12.6, "mean_absolute_difference_in_changes_between_members_as_percent_of_their_mean_size": 19.0}, "LDA against r²SCAN+rVV10": {"on_each_member's_sign": {"agree": 3, "disagree": 0}, "on_each_pair's_order": {"agree": 3, "disagree": 0}, "mean_difference": -62.5, "mean_absolute_difference_as_percent_of_the_mean_size": 5.9, "mean_absolute_difference_in_changes_between_members_as_percent_of_their_mean_size": 13.3}, "one-shot HSE06 against r²SCAN+rVV10": {"on_each_member's_sign": {"agree": 3, "disagree": 0}, "on_each_pair's_order": {"agree": 3, "disagree": 0}, "mean_difference": -111.0, "mean_absolute_difference_as_percent_of_the_mean_size": 10.4, "mean_absolute_difference_in_changes_between_members_as_percent_of_their_mean_size": 12.9}, "HSE06 against r²SCAN+rVV10": {"on_each_member's_sign": {"agree": 3, "disagree": 0}, "on_each_pair's_order": {"agree": 3, "disagree": 0}, "mean_difference": -110.0, "mean_absolute_difference_as_percent_of_the_mean_size": 10.4, "mean_absolute_difference_in_changes_between_members_as_percent_of_their_mean_size": 12.9}}}, {"quantity": "the energy of the change from the bare film, against free NH3 and H2O at 0 K, in eV for each (O replaced by NH)", "methods_and_checks": ["Single points, in VASP unless another code is named, on r²SCAN+rVV10 structures that the learned potential PET-MAD searched, at 0 K with static nuclei. One-shot HSE06 is HSE06's energy and levels on r²SCAN+rVV10's orbitals, without self-consistency. It hasn't been checked against measurements. A search with twice the effort, from another seed, found a lower form, by over 0.02 J/m², in 3 of 34 films with an ending or moved ions that keep their phase. The largest gain was 0.09 J/m², or 8% of their mean surface energy. The records give the forms so found, but a film with no such start may have missed as much."], "members": [{"member": "1 × (O replaced by NH) on each face", "note": "The bare film that its change counts from is only metastable, 0.33 J/m² over one that has left the phase, in r²SCAN+rVV10.", "r²SCAN+rVV10": 1.26, "r²SCAN": 1.244, "PBEsol": 1.336, "LDA": 1.468, "one-shot HSE06": 1.196, "HSE06": 1.204}, {"member": "2 × (O replaced by NH) on each face", "note": "The bare film that its change counts from is only metastable, 0.33 J/m² over one that has left the phase, in r²SCAN+rVV10.", "r²SCAN+rVV10": 0.923, "r²SCAN": 0.953, "PBEsol": 0.8, "LDA": 0.776, "one-shot HSE06": 0.84, "HSE06": 0.841}], "agreement": {"margin": 0.03, "all methods": {"on_each_member's_sign": {"agree": 2, "disagree": 0}, "on_each_pair's_order": {"agree": 1, "disagree": 0}}, "r²SCAN against r²SCAN+rVV10": {"on_each_member's_sign": {"agree": 2, "disagree": 0}, "on_each_pair's_order": {"agree": 1, "disagree": 0}, "mean_difference": 0.007, "mean_absolute_difference_as_percent_of_the_mean_size": 2.1, "mean_absolute_difference_in_changes_between_members_as_percent_of_their_mean_size": 13.6}, "PBEsol against r²SCAN+rVV10": {"on_each_member's_sign": {"agree": 2, "disagree": 0}, "on_each_pair's_order": {"agree": 1, "disagree": 0}, "mean_difference": -0.0235, "mean_absolute_difference_as_percent_of_the_mean_size": 9.1, "mean_absolute_difference_in_changes_between_members_as_percent_of_their_mean_size": 59.1}, "LDA against r²SCAN+rVV10": {"on_each_member's_sign": {"agree": 2, "disagree": 0}, "on_each_pair's_order": {"agree": 1, "disagree": 0}, "mean_difference": 0.0305, "mean_absolute_difference_as_percent_of_the_mean_size": 16.3, "mean_absolute_difference_in_changes_between_members_as_percent_of_their_mean_size": 105.3}, "one-shot HSE06 against r²SCAN+rVV10": {"on_each_member's_sign": {"agree": 2, "disagree": 0}, "on_each_pair's_order": {"agree": 1, "disagree": 0}, "mean_difference": -0.0735, "mean_absolute_difference_as_percent_of_the_mean_size": 6.7, "mean_absolute_difference_in_changes_between_members_as_percent_of_their_mean_size": 5.6}, "HSE06 against r²SCAN+rVV10": {"on_each_member's_sign": {"agree": 2, "disagree": 0}, "on_each_pair's_order": {"agree": 1, "disagree": 0}, "mean_difference": -0.069, "mean_absolute_difference_as_percent_of_the_mean_size": 6.3, "mean_absolute_difference_in_changes_between_members_as_percent_of_their_mean_size": 7.7}}}, {"quantity": "the mean surface energy of its two faces, against free O2 at 0 K, in J/m²", "methods_and_checks": ["Single points, in VASP unless another code is named, on r²SCAN+rVV10 structures that the learned potential PET-MAD searched, at 0 K with static nuclei. One-shot HSE06 is HSE06's energy and levels on r²SCAN+rVV10's orbitals, without self-consistency. It hasn't been checked against measurements. A search with twice the effort, from another seed, found a lower form, by over 0.02 J/m², in 3 of 34 films with an ending or moved ions that keep their phase. The largest gain was 0.09 J/m², or 8% of their mean surface energy. The records give the forms so found, but a film with no such start may have missed as much."], "members": [{"member": "1 × (O added as a peroxide) on each face", "note": "The bare film that its change counts from is only metastable, 0.33 J/m² over one that has left the phase, in r²SCAN+rVV10.", "r²SCAN+rVV10": 2.147, "r²SCAN": 1.941, "PBEsol": 1.802, "LDA": 1.945, "one-shot HSE06": 1.921, "HSE06": 1.912}, {"member": "2 × (O added as a peroxide) on each face", "note": "The bare film that its change counts from is only metastable, 0.33 J/m² over one that has left the phase, in r²SCAN+rVV10.", "r²SCAN+rVV10": 2.226, "r²SCAN": 2.094, "PBEsol": 1.783, "LDA": 1.681, "one-shot HSE06": 2.094, "HSE06": 2.079}], "agreement": {"margin": 0.02, "all methods": {"on_each_member's_sign": {"agree": 2, "disagree": 0}, "on_each_pair's_order": {"agree": 0, "disagree": 1}}, "r²SCAN against r²SCAN+rVV10": {"on_each_member's_sign": {"agree": 2, "disagree": 0}, "on_each_pair's_order": {"agree": 1, "disagree": 0}, "mean_difference": -0.169, "mean_absolute_difference_as_percent_of_the_mean_size": 7.7, "mean_absolute_difference_in_changes_between_members_as_percent_of_their_mean_size": 93.7}, "PBEsol against r²SCAN+rVV10": {"on_each_member's_sign": {"agree": 2, "disagree": 0}, "on_each_pair's_order": {"agree": 0, "disagree": 0, "too_close_to_tell": 1}, "mean_difference": -0.394, "mean_absolute_difference_as_percent_of_the_mean_size": 18.0, "mean_absolute_difference_in_changes_between_members_as_percent_of_their_mean_size": 124.1}, "LDA against r²SCAN+rVV10": {"on_each_member's_sign": {"agree": 2, "disagree": 0}, "on_each_pair's_order": {"agree": 0, "disagree": 1}, "mean_difference": -0.373, "mean_absolute_difference_as_percent_of_the_mean_size": 17.1, "mean_absolute_difference_in_changes_between_members_as_percent_of_their_mean_size": 434.2}, "one-shot HSE06 against r²SCAN+rVV10": {"on_each_member's_sign": {"agree": 2, "disagree": 0}, "on_each_pair's_order": {"agree": 1, "disagree": 0}, "mean_difference": -0.179, "mean_absolute_difference_as_percent_of_the_mean_size": 8.2, "mean_absolute_difference_in_changes_between_members_as_percent_of_their_mean_size": 119.0}, "HSE06 against r²SCAN+rVV10": {"on_each_member's_sign": {"agree": 2, "disagree": 0}, "on_each_pair's_order": {"agree": 1, "disagree": 0}, "mean_difference": -0.191, "mean_absolute_difference_as_percent_of_the_mean_size": 8.7, "mean_absolute_difference_in_changes_between_members_as_percent_of_their_mean_size": 111.4}}}, {"quantity": "the film's energy over the compound's usual crystal, against free O2 at 0 K, in meV per cation", "methods_and_checks": ["Single points, in VASP unless another code is named, on r²SCAN+rVV10 structures that the learned potential PET-MAD searched, at 0 K with static nuclei. One-shot HSE06 is HSE06's energy and levels on r²SCAN+rVV10's orbitals, without self-consistency. It hasn't been checked against measurements. A search with twice the effort, from another seed, found a lower form, by over 0.02 J/m², in 3 of 34 films with an ending or moved ions that keep their phase. The largest gain was 0.09 J/m², or 8% of their mean surface energy. The records give the forms so found, but a film with no such start may have missed as much."], "members": [{"member": "1 × (O added as a peroxide) on each face", "note": "The bare film that its change counts from is only metastable, 0.33 J/m² over one that has left the phase, in r²SCAN+rVV10.", "r²SCAN+rVV10": 618.7, "r²SCAN": 580.2, "PBEsol": 542.8, "LDA": 567.8, "one-shot HSE06": 589.2, "HSE06": 587.5}, {"member": "2 × (O added as a peroxide) on each face", "note": "The bare film that its change counts from is only metastable, 0.33 J/m² over one that has left the phase, in r²SCAN+rVV10.", "r²SCAN+rVV10": 640.7, "r²SCAN": 622.8, "PBEsol": 537.5, "LDA": 494.5, "one-shot HSE06": 637.3, "HSE06": 633.8}], "agreement": {"margin": 3.0, "all methods": {"on_each_member's_sign": {"agree": 2, "disagree": 0}, "on_each_pair's_order": {"agree": 0, "disagree": 1}}, "r²SCAN against r²SCAN+rVV10": {"on_each_member's_sign": {"agree": 2, "disagree": 0}, "on_each_pair's_order": {"agree": 1, "disagree": 0}, "mean_difference": -28.2, "mean_absolute_difference_as_percent_of_the_mean_size": 4.5, "mean_absolute_difference_in_changes_between_members_as_percent_of_their_mean_size": 93.6}, "PBEsol against r²SCAN+rVV10": {"on_each_member's_sign": {"agree": 2, "disagree": 0}, "on_each_pair's_order": {"agree": 0, "disagree": 1}, "mean_difference": -89.6, "mean_absolute_difference_as_percent_of_the_mean_size": 14.2, "mean_absolute_difference_in_changes_between_members_as_percent_of_their_mean_size": 124.1}, "LDA against r²SCAN+rVV10": {"on_each_member's_sign": {"agree": 2, "disagree": 0}, "on_each_pair's_order": {"agree": 0, "disagree": 1}, "mean_difference": -98.6, "mean_absolute_difference_as_percent_of_the_mean_size": 15.7, "mean_absolute_difference_in_changes_between_members_as_percent_of_their_mean_size": 433.2}, "one-shot HSE06 against r²SCAN+rVV10": {"on_each_member's_sign": {"agree": 2, "disagree": 0}, "on_each_pair's_order": {"agree": 1, "disagree": 0}, "mean_difference": -16.5, "mean_absolute_difference_as_percent_of_the_mean_size": 2.6, "mean_absolute_difference_in_changes_between_members_as_percent_of_their_mean_size": 118.6}, "HSE06 against r²SCAN+rVV10": {"on_each_member's_sign": {"agree": 2, "disagree": 0}, "on_each_pair's_order": {"agree": 1, "disagree": 0}, "mean_difference": -19.1, "mean_absolute_difference_as_percent_of_the_mean_size": 3.0, "mean_absolute_difference_in_changes_between_members_as_percent_of_their_mean_size": 110.5}}}, {"quantity": "the energy of the change from the bare film, against free O2 at 0 K, in eV for each (O added as a peroxide)", "methods_and_checks": ["Single points, in VASP unless another code is named, on r²SCAN+rVV10 structures that the learned potential PET-MAD searched, at 0 K with static nuclei. One-shot HSE06 is HSE06's energy and levels on r²SCAN+rVV10's orbitals, without self-consistency. It hasn't been checked against measurements. A search with twice the effort, from another seed, found a lower form, by over 0.02 J/m², in 3 of 34 films with an ending or moved ions that keep their phase. The largest gain was 0.09 J/m², or 8% of their mean surface energy. The records give the forms so found, but a film with no such start may have missed as much."], "members": [{"member": "1 × (O added as a peroxide) on each face", "note": "The bare film that its change counts from is only metastable, 0.33 J/m² over one that has left the phase, in r²SCAN+rVV10.", "r²SCAN+rVV10": 0.049, "r²SCAN": 0.105, "PBEsol": 0.128, "LDA": -0.007, "one-shot HSE06": 0.277, "HSE06": 0.268}, {"member": "2 × (O added as a peroxide) on each face", "note": "The bare film that its change counts from is only metastable, 0.33 J/m² over one that has left the phase, in r²SCAN+rVV10.", "r²SCAN+rVV10": 0.09, "r²SCAN": 0.181, "PBEsol": 0.048, "LDA": -0.224, "one-shot HSE06": 0.283, "HSE06": 0.273}], "agreement": {"margin": 0.03, "all methods": {"on_each_member's_sign": {"agree": 0, "disagree": 1, "too_close_to_tell": 1}, "on_each_pair's_order": {"agree": 0, "disagree": 1}}, "r²SCAN against r²SCAN+rVV10": {"on_each_member's_sign": {"agree": 2, "disagree": 0}, "on_each_pair's_order": {"agree": 1, "disagree": 0}, "mean_difference": 0.0735, "mean_absolute_difference_as_percent_of_the_mean_size": 105.8, "mean_absolute_difference_in_changes_between_members_as_percent_of_their_mean_size": 85.4}, "PBEsol against r²SCAN+rVV10": {"on_each_member's_sign": {"agree": 2, "disagree": 0}, "on_each_pair's_order": {"agree": 0, "disagree": 1}, "mean_difference": 0.0185, "mean_absolute_difference_as_percent_of_the_mean_size": 87.1, "mean_absolute_difference_in_changes_between_members_as_percent_of_their_mean_size": 295.1}, "LDA against r²SCAN+rVV10": {"on_each_member's_sign": {"agree": 0, "disagree": 1, "too_close_to_tell": 1}, "on_each_pair's_order": {"agree": 0, "disagree": 1}, "mean_difference": -0.185, "mean_absolute_difference_as_percent_of_the_mean_size": 266.2, "mean_absolute_difference_in_changes_between_members_as_percent_of_their_mean_size": 629.3}, "one-shot HSE06 against r²SCAN+rVV10": {"on_each_member's_sign": {"agree": 2, "disagree": 0}, "on_each_pair's_order": {"agree": 0, "disagree": 0, "too_close_to_tell": 1}, "mean_difference": 0.211, "mean_absolute_difference_as_percent_of_the_mean_size": 302.9, "mean_absolute_difference_in_changes_between_members_as_percent_of_their_mean_size": 85.4}, "HSE06 against r²SCAN+rVV10": {"on_each_member's_sign": {"agree": 2, "disagree": 0}, "on_each_pair's_order": {"agree": 0, "disagree": 0, "too_close_to_tell": 1}, "mean_difference": 0.201, "mean_absolute_difference_as_percent_of_the_mean_size": 289.2, "mean_absolute_difference_in_changes_between_members_as_percent_of_their_mean_size": 87.8}}}]}